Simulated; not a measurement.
{"material": "NiGe on GaAs(110)", "family": "semiconductors under one contact", "design": {"semiconductor": "GaAs", "face": "(110)", "contact": "NiGe"}, "name": "NiGe on GaAs(110)", "semiconductor": "GaAs", "semiconductor_face": "(110)", "contact": "NiGe", "contact_structure": "MnP type", "contact_space_group": "Pnma", "spin": "none, so any magnetic order is left out", "terminating_element": null, "segregated_element": null, "method": "Periodic cells of alternating semiconductor and contact, each with two interfaces and its own orientation of the contact, which takes the strain. The learned potential PET-MAD chose each cell's endings and arrangement. Our DFT code then relaxed all but the semiconductor's middle in r²SCAN (PAW, 480 eV). A barrier joins r²SCAN's Fermi level to the bulk's HSE06 band edges through the electrostatic potential in that middle, with spin–orbit coupling in the valence edge. It and the interface energy are means of the cell's two interfaces. The interface energy is against the bulk semiconductor and the strained contact, whose strain energy is the learned potential's, at the chemical potentials given, which are in the middle of any range that is left free, and against the pure element for any added atoms. That with no reservoir has each cell at the potentials that favour it least, of those that the two crystals allow. A relaxation has settled once its forces are under 0.12 eV/Å and the next step promises under 0.03 eV, or once they are under 0.35 eV/Å and two steps have gained under 0.03 eV.", "check_against_measurements": {"summary": "The calculated electron barriers were compared with 84 published values, for cleanly laid metals and a few silicides on 16 semiconductors, and their difference between two semiconductors under one contact was 0.42 eV off (root mean square), or 0.38 eV without two partly finished cases. Diamond, SiC, GaN and ZnO were then set aside, as their barriers had been 0.6 to 1.2 eV off in separate checks of changing the contact, and on the other eleven it was 0.30 eV off, against 0.58 eV for predicting none, with barriers that were 0.16 eV too low on average, and nearly 0.4 eV on ZnS, ZnTe and CdTe. The difference between two contacts on one III–V crystal was worse than predicting none, and so was that between two nitrides or other such compounds on Si or Ge. On Ge, counting a later comparison, six of the seven contacts that were calculated under 0.35 eV measure 0.49 to 0.60. The ordered alloys, InAs, GaSb, AlSb, AlP, BP, BAs, BeTe, CdSe, the polar faces of CdS, compound contacts on any of these but Si and Ge, hole barriers, interface energies and the effect of changing the face are unchecked.", "properties": {"electron barrier": {"bar": "missed, with an error in a change of 0.42 eV, against a bar of 0.40 and 1.50 for predicting no change, once two partly finished cases are counted", "least_change_taken_as_resolved": "0.45 eV"}}, "failed": {"a barrier's change between two contacts on one III–V crystal": "an error in a change of 0.22 eV, against a bar of 0.40 and 0.17 for predicting no change", "a barrier's change between two nitrides or other such compounds on Si or Ge": "an error in a change of 0.36 eV, against a bar of 0.40 and 0.26 for predicting no change"}}, "notes": ["arsenic's chemical potential is against its layers as r²SCAN relaxed them, which lie much further apart than in grey arsenic", "every interface is clean and at 0 K; the search lets the outer 3 to 4 Å of each crystal mix, which for a reactive metal can take up most or all of the contact, as that may be only 11 Å thick", "the search is short and can miss the lowest arrangement, and the barriers have no image lowering or band bending", "the k-mesh is shifted to leave out the zone's centre, so states at a band's very edge aren't sampled; a negative barrier means that the Fermi level lies in the band, and its size is rough", "VASP supplied the band edges' small steps from the k-mesh to the true extrema, and the spin–orbit shift"], "electron_barrier_eV": 0.67, "hole_barrier_eV": 0.56, "hse06_band_gap_eV": 1.23, "interface_energy_J_per_m2": 1.18, "interface_energy_with_no_reservoir_J_per_m2": 1.38, "values_are": "means over the cells", "cells_without_a_result": 0, "barrier_standard_error_eV": 0.07, "barrier_standard_error_is": "from the 0.14 eV by which such a contact's cells usually scatter", "chemical_potentials_against_the_elements_eV": {"Ga": -0.45, "As": -0.45, "Ni": -0.26, "Ge": -0.26}, "cells": [{"contact_face": "(100)", "contact_strains_percent": [-2.3, -3.1], "area_angstrom2": 113.7, "formula": "As65Ga65Ge60Ni72", "electron_barrier_eV": 0.59, "hole_barrier_eV": 0.64, "interface_energy_J_per_m2": 1.05, "k_mesh": [6, 2, 1], "largest_force_eV_per_angstrom": 0.045, "relaxation_settled": true, "thickest_mixed_layer_angstrom": 0.0, "contact_atoms": 132, "contact_atoms_over_3.6_angstrom_from_the_semiconductors": 86, "structure_from_the_learned_potential": {"lattice_angstrom": [[0.0, 5.671, 0.0], [-20.049, 0.0, 0.0], [5.79, 2.834, 40.951]], "species": ["Ni", "Ni", "Ni", "Ni", "Ni", "Ni", "Ni", "Ni", "Ni", "Ni", "Ni", "Ni", "Ge", "Ge", "Ge", "Ge", "Ge", "Ge", "Ge", "Ge", "Ge", "Ge", "Ge", "Ge", "Ni", "Ni", "Ni", "Ni", "Ni", "Ni", "Ni", "Ni", "Ni", "Ni", "Ni", "Ni", "Ga", "Ga", "Ga", "Ga", "Ga", "As", "As", "As", "As", "As", "As", "As", "Ga", "As", "As", "As", "Ga", "Ga", "Ga", "Ga", "Ga", "Ga", "Ga", "Ga", "Ga", "As", "As", "As", "As", "As", "Ga", "As", "Ga", "As", "Ga", "As", "Ga", "As", "Ga", "As", "Ga", "As", "Ga", "As", "Ga", "As", "Ga", "As", "Ga", "As", "Ga", "As", "Ga", "As", "Ga", "As", "Ga", "As", "Ga", "As", "Ga", "As", "Ga", "As", "Ga", "As", "Ga", "As", "Ga", "As", "Ga", "As", "Ga", "As", "Ga", "As", "Ga", "As", "Ga", "As", "Ga", "As", "Ga", "As", "Ga", "As", "Ga", "As", "Ga", "As", "Ga", "As", "Ga", "As", "Ga", "As", "Ga", "As", "Ga", "As", "As", "As", "As", "As", "As", "Ga", "Ga", "Ga", "Ga", "Ga", "Ga", "Ga", "Ga", "Ga", "As", "As", "As", "Ga", "As", "As", "As", "As", "As", "As", "As", "Ga", "Ga", "Ga", "Ga", "Ga", "Ni", "Ni", "Ni", "Ni", "Ni", "Ni", "Ni", "Ni", "Ni", "Ni", "Ni", "Ni", "Ge", "Ge", "Ge", "Ge", "Ge", "Ge", "Ge", "Ge", "Ge", "Ge", "Ge", "Ge", "Ni", "Ni", "Ni", "Ni", "Ni", "Ni", "Ni", "Ni", "Ni", "Ni", "Ni", "Ni", "Ge", "Ge", "Ge", "Ge", "Ge", "Ge", "Ge", "Ge", "Ge", "Ge", "Ge", "Ge", "Ni", "Ni", "Ni", "Ni", "Ni", "Ni", "Ni", "Ni", "Ni", "Ni", "Ni", "Ni", "Ge", "Ge", "Ge", "Ge", "Ge", "Ge", "Ge", "Ge", "Ge", "Ge", "Ge", "Ge", "Ni", "Ni", "Ni", "Ni", "Ni", "Ni", "Ni", "Ni", "Ni", "Ni", "Ni", "Ni", "Ge", "Ge", "Ge", "Ge", "Ge", "Ge", "Ge", "Ge", "Ge", "Ge", "Ge", "Ge"], "cartesian_positions_angstrom": [[-17.428, 2.742, -16.495], [-10.787, 2.751, -16.428], [-14.058, 2.738, -16.434], [-7.393, 2.721, -16.377], [-0.73, 2.702, -16.381], [-4.05, 2.674, -16.27], [-19.095, 0.602, -16.368], [-15.745, 0.617, -16.384], [-9.105, 0.616, -16.331], [-12.444, 0.634, -16.316], [-5.701, 0.549, -16.218], [-2.4, 0.547, -16.218], [-9.1, 4.051, -15.443], [-19.074, 4.044, -15.459], [-15.744, 4.011, -15.455], [-12.447, 4.054, -15.367], [-2.343, 3.948, -15.241], [-5.755, 3.951, -15.243], [-7.436, 1.188, -14.629], [-0.651, 1.166, -14.613], [-17.394, 1.291, -14.673], [-14.179, 1.296, -14.592], [-10.807, 1.301, -14.583], [-4.049, 1.108, -14.473], [-17.461, 3.513, -13.826], [-10.688, 3.587, -13.79], [-15.852, 5.539, -13.803], [-9.134, 5.61, -13.703], [-7.633, 3.344, -13.68], [-12.463, 5.65, -13.702], [-0.454, 3.327, -13.676], [-18.972, 5.571, -13.708], [-4.042, 3.295, -13.613], [-14.143, 3.643, -13.634], [-5.835, 5.501, -13.511], [-2.271, 5.492, -13.509], [-5.871, 2.19, -12.452], [-2.209, 2.179, -12.451], [-9.371, 2.112, -12.437], [-18.749, 2.084, -12.438], [-13.298, 1.85, -12.249], [-15.966, 3.934, -12.146], [-4.051, 4.919, -12.103], [-0.434, 4.923, -12.124], [-7.65, 4.924, -12.114], [-12.119, 4.072, -12.071], [-18.085, 1.387, -10.128], [-9.998, 1.379, -10.106], [-16.085, 5.537, -10.207], [-14.018, 1.227, -10.028], [-5.999, 1.576, -10.001], [-2.036, 1.569, -10.003], [-11.987, 5.516, -9.999], [-0.083, 5.764, -9.845], [-4.019, 5.842, -9.838], [-7.944, 5.77, -9.835], [-14.051, 2.792, -8.07], [-18.009, 2.802, -8.072], [-10.027, 2.782, -8.059], [-2.013, 2.896, -7.974], [-6.004, 2.897, -7.971], [-16.043, 4.246, -8.078], [-20.034, 4.223, -7.987], [-8.029, 4.226, -7.983], [-12.012, 4.172, -7.985], [-4.01, 4.285, -7.985], [-12.029, 0.0, -6.015], [-14.034, 1.418, -6.015], [-8.019, 0.0, -6.015], [-10.024, 1.418, -6.015], [-4.01, 0.0, -6.015], [-6.015, 1.418, -6.015], [0.0, 0.0, -6.015], [-2.005, 1.418, -6.015], [-16.039, 0.0, -6.015], [-18.044, 1.418, -6.015], [-10.024, 2.835, -4.01], [-12.029, 4.253, -4.01], [-6.015, 2.835, -4.01], [-8.019, 4.253, -4.01], [-2.005, 2.835, -4.01], [-4.01, 4.253, -4.01], [-18.044, 2.835, -4.01], [0.0, 4.253, -4.01], [-14.034, 2.835, -4.01], [-16.039, 4.253, -4.01], [-8.019, 0.0, -2.005], [-10.024, 1.418, -2.005], [-4.01, 0.0, -2.005], [-6.015, 1.418, -2.005], [0.0, 0.0, -2.005], [-2.005, 1.418, -2.005], [-16.039, 0.0, -2.005], [-18.044, 1.418, -2.005], [-12.029, 0.0, -2.005], [-14.034, 1.418, -2.005], [-6.015, 2.835, 0.0], [-8.019, 4.253, 0.0], [-2.005, 2.835, 0.0], [-4.01, 4.253, 0.0], [-18.044, 2.835, 0.0], [0.0, 4.253, 0.0], [-14.034, 2.835, 0.0], [-16.039, 4.253, 0.0], [-10.024, 2.835, 0.0], [-12.029, 4.253, 0.0], [-4.01, 0.0, 2.005], [-6.015, 1.418, 2.005], [0.0, 0.0, 2.005], [-2.005, 1.418, 2.005], [-16.039, 0.0, 2.005], [-18.044, 1.418, 2.005], [-12.029, 0.0, 2.005], [-14.034, 1.418, 2.005], [-8.019, 0.0, 2.005], [-10.024, 1.418, 2.005], [-2.005, 2.835, 4.01], [-4.01, 4.253, 4.01], [-18.044, 2.835, 4.01], [0.0, 4.253, 4.01], [-14.034, 2.835, 4.01], [-16.039, 4.253, 4.01], [-10.024, 2.835, 4.01], [-12.029, 4.253, 4.01], [-6.015, 2.835, 4.01], [-8.019, 4.253, 4.01], [0.0, 0.0, 6.015], [-2.005, 1.418, 6.015], [-16.039, 0.0, 6.015], [-18.044, 1.418, 6.015], [-12.029, 0.0, 6.015], [-14.034, 1.418, 6.015], [-8.019, 0.0, 6.015], [-10.024, 1.418, 6.015], [-4.01, 0.0, 6.015], [-6.015, 1.418, 6.015], [-20.049, 4.284, 7.985], [-12.046, 4.172, 7.984], [-4.024, 4.224, 7.988], [-16.029, 4.226, 7.983], [-8.015, 4.243, 8.073], [-18.054, 2.897, 7.971], [-1.997, 2.895, 7.975], [-14.032, 2.782, 8.059], [-10.009, 2.792, 8.069], [-6.047, 2.802, 8.07], [-16.109, 5.77, 9.836], [-3.923, 5.764, 9.845], [-20.035, 5.841, 9.837], [-12.065, 5.516, 9.996], [-1.969, 1.568, 10.006], [-18.055, 1.574, 10.003], [-10.033, 1.228, 10.03], [-7.97, 5.533, 10.201], [-14.055, 1.379, 10.107], [-5.971, 1.382, 10.126], [-11.936, 4.074, 12.068], [-16.407, 4.931, 12.114], [-3.58, 4.919, 12.122], [-20.01, 4.916, 12.101], [-8.085, 3.938, 12.145], [-10.77, 1.846, 12.251], [-5.315, 2.09, 12.434], [-14.692, 2.12, 12.438], [-1.802, 2.181, 12.454], [-18.189, 2.188, 12.453], [-1.743, 5.492, 13.506], [-18.229, 5.501, 13.51], [-9.913, 3.649, 13.626], [-20.018, 3.297, 13.612], [-5.093, 5.572, 13.704], [-3.564, 3.326, 13.674], [-11.588, 5.652, 13.699], [-16.43, 3.347, 13.674], [-14.918, 5.608, 13.701], [-8.201, 5.542, 13.803], [-13.36, 3.584, 13.791], [-6.6, 3.516, 13.829], [-20.012, 1.107, 14.469], [-13.247, 1.3, 14.578], [-9.874, 1.301, 14.59], [-6.666, 1.296, 14.674], [-3.364, 1.165, 14.608], [-16.62, 1.188, 14.62], [-1.672, 3.948, 15.238], [-18.306, 3.951, 15.24], [-11.606, 4.055, 15.367], [-8.32, 4.014, 15.455], [-4.99, 4.046, 15.459], [-14.957, 4.048, 15.436], [-1.612, 0.546, 16.212], [-18.353, 0.549, 16.212], [-11.609, 0.635, 16.313], [-14.949, 0.614, 16.324], [-4.965, 0.604, 16.365], [-8.314, 0.619, 16.384], [-20.011, 2.674, 16.265], [-3.284, 2.702, 16.375], [-16.664, 2.72, 16.37], [-9.999, 2.738, 16.436], [-13.268, 2.75, 16.423], [-6.635, 2.744, 16.495], [-13.291, 5.014, 17.428], [-16.68, 4.987, 17.364], [-20.004, 4.919, 17.313], [-3.245, 4.966, 17.391], [-6.626, 5.019, 17.472], [-9.993, 5.004, 17.454], [-11.658, 2.136, 18.099], [-15.001, 2.147, 18.055], [-18.361, 2.092, 17.982], [-1.583, 2.081, 17.994], [-4.911, 2.147, 18.096], [-8.316, 2.16, 18.117], [-11.667, 5.578, 19.112], [-15.029, 5.563, 19.064], [-18.365, 5.536, 19.034], [-1.561, 5.537, 19.061], [-4.888, 5.571, 19.084], [-8.307, 5.586, 19.096], [-13.344, 3.436, 19.14], [-16.712, 3.416, 19.087], [-19.993, 3.408, 19.085], [-3.2, 3.416, 19.127], [-6.599, 3.428, 19.154], [-9.995, 3.441, 19.163], [-13.371, 1.18, 20.155], [-16.712, 1.181, 20.119], [-19.975, 1.187, 20.144], [-3.21, 1.179, 20.157], [-6.589, 1.174, 20.135], [-9.984, 1.19, 20.159], [-11.681, 4.01, 20.816], [-15.06, 4.014, 20.791], [-18.342, 4.023, 20.8], [-1.556, 4.017, 20.826], [-4.899, 4.016, 20.795], [-8.286, 4.026, 20.794], [-11.669, 0.592, 21.797], [-15.068, 0.581, 21.82], [-18.322, 0.574, 21.857], [-1.553, 0.581, 21.857], [-4.922, 0.601, 21.808], [-8.273, 0.606, 21.789], [-13.382, 2.734, 21.864], [-16.708, 2.701, 21.882], [-19.95, 2.7, 21.908], [-3.238, 2.728, 21.881], [-6.602, 2.743, 21.837], [-9.962, 2.75, 21.855], [-13.36, 4.98, 22.853], [-16.688, 4.915, 22.952], [-19.956, 4.925, 22.963], [-3.266, 4.982, 22.89], [-6.611, 4.972, 22.851], [-9.954, 4.994, 22.837], [-11.644, 2.181, 23.48], [-15.026, 2.13, 23.557], [-18.313, 2.081, 23.632], [-1.586, 2.151, 23.581], [-4.975, 2.179, 23.52], [-8.275, 2.169, 23.499]]}, "structure_relaxed_in_r2scan": {"lattice_angstrom": [[0.0, 5.671, 0.0], [-20.049, 0.0, 0.0], [5.8, 2.824, 40.941]], "species": ["Ni", "Ni", "Ni", "Ni", "Ni", "Ni", "Ni", "Ni", "Ni", "Ni", "Ni", "Ni", "Ge", "Ge", "Ge", "Ge", "Ge", "Ge", "Ge", "Ge", "Ge", "Ge", "Ge", "Ge", "Ni", "Ni", "Ni", "Ni", "Ni", "Ni", "Ni", "Ni", "Ni", "Ni", "Ni", "Ni", "Ga", "Ga", "Ga", "Ga", "Ga", "As", "As", "As", "As", "As", "As", "As", "Ga", "As", "As", "As", "Ga", "Ga", "Ga", "Ga", "Ga", "Ga", "Ga", "Ga", "Ga", "As", "As", "As", "As", "As", "Ga", "As", "Ga", "As", "Ga", "As", "Ga", "As", "Ga", "As", "Ga", "As", "Ga", "As", "Ga", "As", "Ga", "As", "Ga", "As", "Ga", "As", "Ga", "As", "Ga", "As", "Ga", "As", "Ga", "As", "Ga", "As", "Ga", "As", "Ga", "As", "Ga", "As", "Ga", "As", "Ga", "As", "Ga", "As", "Ga", "As", "Ga", "As", "Ga", "As", "Ga", "As", "Ga", "As", "Ga", "As", "Ga", "As", "Ga", "As", "Ga", "As", "Ga", "As", "Ga", "As", "Ga", "As", "Ga", "As", "As", "As", "As", "As", "As", "Ga", "Ga", "Ga", "Ga", "Ga", "Ga", "Ga", "Ga", "Ga", "As", "As", "As", "Ga", "As", "As", "As", "As", "As", "As", "As", "Ga", "Ga", "Ga", "Ga", "Ga", "Ni", "Ni", "Ni", "Ni", "Ni", "Ni", "Ni", "Ni", "Ni", "Ni", "Ni", "Ni", "Ge", "Ge", "Ge", "Ge", "Ge", "Ge", "Ge", "Ge", "Ge", "Ge", "Ge", "Ge", "Ni", "Ni", "Ni", "Ni", "Ni", "Ni", "Ni", "Ni", "Ni", "Ni", "Ni", "Ni", "Ge", "Ge", "Ge", "Ge", "Ge", "Ge", "Ge", "Ge", "Ge", "Ge", "Ge", "Ge", "Ni", "Ni", "Ni", "Ni", "Ni", "Ni", "Ni", "Ni", "Ni", "Ni", "Ni", "Ni", "Ge", "Ge", "Ge", "Ge", "Ge", "Ge", "Ge", "Ge", "Ge", "Ge", "Ge", "Ge", "Ni", "Ni", "Ni", "Ni", "Ni", "Ni", "Ni", "Ni", "Ni", "Ni", "Ni", "Ni", "Ge", "Ge", "Ge", "Ge", "Ge", "Ge", "Ge", "Ge", "Ge", "Ge", "Ge", "Ge"], "cartesian_positions_angstrom": [[-17.426, 2.754, -16.508], [-10.795, 2.753, -16.412], [-14.065, 2.755, -16.455], [-7.395, 2.706, -16.333], [-0.738, 2.694, -16.349], [-4.054, 2.666, -16.228], [-19.098, 0.612, -16.361], [-15.749, 0.632, -16.408], [-9.115, 0.62, -16.302], [-12.467, 0.647, -16.325], [-5.697, 0.559, -16.193], [-2.416, 0.555, -16.189], [-9.102, 4.052, -15.426], [-19.08, 4.055, -15.456], [-15.743, 4.034, -15.448], [-12.458, 4.081, -15.373], [-2.342, 3.964, -15.231], [-5.759, 3.969, -15.236], [-7.45, 1.174, -14.577], [-0.643, 1.157, -14.574], [-17.375, 1.307, -14.688], [-14.201, 1.325, -14.605], [-10.841, 1.295, -14.581], [-4.051, 1.105, -14.426], [-17.47, 3.52, -13.838], [-10.714, 3.563, -13.794], [-15.838, 5.55, -13.79], [-9.171, 5.603, -13.69], [-7.624, 3.348, -13.678], [-12.509, 5.669, -13.712], [-0.453, 3.327, -13.683], [-18.936, 5.585, -13.707], [-4.045, 3.291, -13.615], [-14.13, 3.638, -13.65], [-5.833, 5.498, -13.499], [-2.273, 5.493, -13.498], [-5.879, 2.166, -12.464], [-2.197, 2.16, -12.466], [-9.35, 2.097, -12.46], [-18.769, 2.069, -12.459], [-13.248, 1.859, -12.272], [-15.961, 3.911, -12.171], [-4.05, 4.886, -12.102], [-0.405, 4.916, -12.137], [-7.674, 4.91, -12.112], [-12.104, 4.122, -12.074], [-18.094, 1.385, -10.129], [-9.977, 1.392, -10.103], [-16.075, 5.543, -10.234], [-14.001, 1.237, -10.032], [-5.989, 1.56, -10.006], [-2.041, 1.552, -10.009], [-11.97, 5.524, -9.996], [-0.083, 5.747, -9.842], [-4.017, 5.819, -9.83], [-7.938, 5.76, -9.825], [-14.049, 2.797, -8.081], [-18.004, 2.802, -8.079], [-10.023, 2.786, -8.059], [-2.008, 2.886, -7.984], [-6.002, 2.89, -7.978], [-16.039, 4.26, -8.086], [-20.031, 4.218, -7.978], [-8.025, 4.224, -7.971], [-12.01, 4.182, -7.981], [-4.006, 4.273, -7.974], [-12.029, 0.0, -6.015], [-14.034, 1.418, -6.015], [-8.019, 0.0, -6.015], [-10.024, 1.418, -6.015], [-4.01, 0.0, -6.015], [-6.015, 1.418, -6.015], [0.0, 0.0, -6.015], [-2.005, 1.418, -6.015], [-16.039, 0.0, -6.015], [-18.044, 1.418, -6.015], [-10.024, 2.835, -4.01], [-12.029, 4.253, -4.01], [-6.015, 2.835, -4.01], [-8.019, 4.253, -4.01], [-2.005, 2.835, -4.01], [-4.01, 4.253, -4.01], [-18.044, 2.835, -4.01], [0.0, 4.253, -4.01], [-14.034, 2.835, -4.01], [-16.039, 4.253, -4.01], [-8.019, 0.0, -2.005], [-10.024, 1.418, -2.005], [-4.01, 0.0, -2.005], [-6.015, 1.418, -2.005], [0.0, 0.0, -2.005], [-2.005, 1.418, -2.005], [-16.039, 0.0, -2.005], [-18.044, 1.418, -2.005], [-12.029, 0.0, -2.005], [-14.034, 1.418, -2.005], [-6.015, 2.835, 0.0], [-8.019, 4.253, 0.0], [-2.005, 2.835, 0.0], [-4.01, 4.253, 0.0], [-18.044, 2.835, 0.0], [0.0, 4.253, 0.0], [-14.034, 2.835, 0.0], [-16.039, 4.253, 0.0], [-10.024, 2.835, 0.0], [-12.029, 4.253, 0.0], [-4.01, 0.0, 2.005], [-6.015, 1.418, 2.005], [0.0, 0.0, 2.005], [-2.005, 1.418, 2.005], [-16.039, 0.0, 2.005], [-18.044, 1.418, 2.005], [-12.029, 0.0, 2.005], [-14.034, 1.418, 2.005], [-8.019, 0.0, 2.005], [-10.024, 1.418, 2.005], [-2.005, 2.835, 4.01], [-4.01, 4.253, 4.01], [-18.044, 2.835, 4.01], [0.0, 4.253, 4.01], [-14.034, 2.835, 4.01], [-16.039, 4.253, 4.01], [-10.024, 2.835, 4.01], [-12.029, 4.253, 4.01], [-6.015, 2.835, 4.01], [-8.019, 4.253, 4.01], [0.0, 0.0, 6.015], [-2.005, 1.418, 6.015], [-16.039, 0.0, 6.015], [-18.044, 1.418, 6.015], [-12.029, 0.0, 6.015], [-14.034, 1.418, 6.015], [-8.019, 0.0, 6.015], [-10.024, 1.418, 6.015], [-4.01, 0.0, 6.015], [-6.015, 1.418, 6.015], [-20.051, 4.271, 7.971], [-12.049, 4.178, 7.976], [-4.026, 4.217, 7.975], [-16.032, 4.222, 7.968], [-8.019, 4.257, 8.082], [-18.055, 2.89, 7.975], [-2.001, 2.887, 7.981], [-14.036, 2.786, 8.057], [-10.009, 2.799, 8.077], [-6.053, 2.804, 8.076], [-16.116, 5.76, 9.819], [-3.924, 5.748, 9.835], [-20.039, 5.82, 9.823], [-12.084, 5.524, 9.986], [-1.967, 1.55, 10.004], [-18.066, 1.558, 10.0], [-10.053, 1.236, 10.025], [-7.98, 5.543, 10.225], [-14.076, 1.389, 10.099], [-5.962, 1.383, 10.123], [-11.95, 4.124, 12.064], [-16.383, 4.907, 12.104], [-3.604, 4.917, 12.129], [-20.008, 4.885, 12.093], [-8.095, 3.913, 12.161], [-10.811, 1.858, 12.263], [-5.289, 2.069, 12.451], [-14.705, 2.097, 12.453], [-1.812, 2.159, 12.459], [-18.179, 2.166, 12.456], [-1.736, 5.492, 13.49], [-18.224, 5.495, 13.49], [-9.926, 3.638, 13.638], [-20.014, 3.29, 13.606], [-5.125, 5.583, 13.697], [-3.557, 3.326, 13.673], [-11.547, 5.667, 13.704], [-16.434, 3.344, 13.669], [-14.881, 5.6, 13.68], [-8.219, 5.548, 13.783], [-13.336, 3.56, 13.787], [-6.592, 3.517, 13.831], [-20.006, 1.102, 14.417], [-13.214, 1.292, 14.574], [-9.855, 1.324, 14.596], [-6.684, 1.305, 14.682], [-3.369, 1.154, 14.563], [-16.605, 1.171, 14.566], [-1.668, 3.961, 15.222], [-18.297, 3.964, 15.227], [-11.596, 4.078, 15.366], [-8.316, 4.031, 15.441], [-4.98, 4.052, 15.447], [-14.954, 4.047, 15.416], [-1.596, 0.55, 16.178], [-18.358, 0.553, 16.182], [-11.589, 0.643, 16.317], [-14.942, 0.616, 16.292], [-4.962, 0.607, 16.354], [-8.311, 0.627, 16.402], [-20.004, 2.661, 16.219], [-3.273, 2.69, 16.34], [-16.661, 2.702, 16.321], [-9.992, 2.75, 16.45], [-13.26, 2.75, 16.404], [-6.634, 2.749, 16.501], [-13.29, 5.017, 17.413], [-16.688, 4.99, 17.347], [-20.002, 4.921, 17.307], [-3.222, 4.972, 17.377], [-6.62, 5.028, 17.465], [-9.983, 5.016, 17.472], [-11.664, 2.15, 18.095], [-15.011, 2.155, 18.019], [-18.361, 2.109, 17.945], [-1.567, 2.093, 17.955], [-4.882, 2.159, 18.075], [-8.311, 2.173, 18.124], [-11.681, 5.584, 19.11], [-15.034, 5.573, 19.055], [-18.37, 5.55, 19.037], [-1.552, 5.552, 19.069], [-4.862, 5.58, 19.078], [-8.29, 5.59, 19.103], [-13.362, 3.44, 19.131], [-16.717, 3.426, 19.087], [-19.991, 3.418, 19.102], [-3.172, 3.425, 19.13], [-6.575, 3.43, 19.141], [-10.0, 3.445, 19.172], [-13.383, 1.187, 20.146], [-16.711, 1.192, 20.096], [-19.972, 1.201, 20.132], [-3.197, 1.19, 20.151], [-6.564, 1.178, 20.127], [-9.988, 1.182, 20.149], [-11.698, 4.012, 20.808], [-15.063, 4.023, 20.781], [-18.335, 4.036, 20.798], [-1.548, 4.027, 20.836], [-4.877, 4.02, 20.788], [-8.272, 4.017, 20.787], [-11.685, 0.592, 21.794], [-15.088, 0.588, 21.803], [-18.316, 0.58, 21.827], [-1.542, 0.589, 21.843], [-4.896, 0.603, 21.802], [-8.26, 0.608, 21.764], [-13.398, 2.743, 21.857], [-16.708, 2.715, 21.864], [-19.937, 2.714, 21.895], [-3.224, 2.737, 21.879], [-6.58, 2.747, 21.827], [-9.97, 2.754, 21.833], [-13.378, 4.99, 22.859], [-16.694, 4.925, 22.976], [-19.944, 4.941, 22.984], [-3.248, 4.986, 22.912], [-6.596, 4.982, 22.84], [-9.949, 5.005, 22.812], [-11.64, 2.188, 23.47], [-15.038, 2.131, 23.556], [-18.306, 2.078, 23.624], [-1.568, 2.152, 23.584], [-4.968, 2.177, 23.521], [-8.277, 2.176, 23.465]]}}, {"contact_face": "(100)", "contact_strains_percent": [-0.3, -5.1], "area_angstrom2": 113.7, "formula": "As66Ga65Ge48Ni61", "electron_barrier_eV": 0.59, "hole_barrier_eV": 0.63, "interface_energy_J_per_m2": 1.2, "rough_electron_barriers_at_the_semiconductors_upper_and_lower_faces_from_the_field_in_its_middle_eV": [0.45, 0.73], "k_mesh": [4, 2, 1], "largest_force_eV_per_angstrom": 0.036, "relaxation_settled": true, "thickest_mixed_layer_angstrom": 0.6, "contact_atoms": 109, "contact_atoms_over_3.6_angstrom_from_the_semiconductors": 60, "structure_from_the_learned_potential": {"lattice_angstrom": [[-8.019, 5.671, 0.0], [-4.01, -11.341, 0.0], [0.756, 3.439, 38.503]], "species": ["Ni", "Ni", "Ni", "Ni", "Ni", "Ni", "Ni", "Ni", "Ni", "Ni", "Ni", "Ni", "Ge", "Ge", "Ge", "Ge", "Ge", "Ge", "Ge", "Ge", "Ge", "Ge", "Ge", "Ge", "Ni", "Ni", "Ni", "Ni", "Ni", "Ni", "Ni", "Ni", "Ni", "Ni", "Ni", "Ga", "As", "Ga", "Ni", "Ga", "Ni", "Ga", "As", "As", "Ga", "As", "As", "As", "As", "As", "Ga", "Ga", "As", "Ga", "As", "Ga", "Ga", "Ga", "Ga", "Ga", "Ga", "Ga", "As", "As", "As", "As", "As", "Ga", "As", "Ga", "As", "Ga", "As", "Ga", "As", "Ga", "As", "Ga", "As", "Ga", "As", "Ga", "As", "Ga", "As", "Ga", "As", "Ga", "As", "Ga", "As", "Ga", "As", "Ga", "As", "Ga", "As", "Ga", "As", "Ga", "As", "Ga", "As", "Ga", "As", "Ga", "As", "Ga", "As", "Ga", "As", "Ga", "As", "Ga", "As", "Ga", "As", "Ga", "As", "Ga", "As", "Ga", "As", "Ga", "As", "Ga", "As", "Ga", "As", "Ga", "As", "Ga", "As", "Ga", "As", "Ga", "As", "As", "As", "As", "As", "Ga", "Ga", "As", "Ga", "Ga", "Ga", "Ga", "Ga", "As", "Ga", "Ga", "As", "As", "As", "As", "Ga", "As", "Ga", "Ga", "Ga", "Ga", "As", "As", "Ga", "As", "As", "As", "Ni", "Ni", "Ni", "Ni", "Ni", "Ni", "Ni", "Ni", "Ni", "Ni", "Ni", "Ni", "Ge", "Ge", "Ge", "Ge", "Ge", "Ge", "Ge", "Ge", "Ge", "Ge", "Ge", "Ge", "Ni", "Ni", "Ni", "Ni", "Ni", "Ni", "Ni", "Ni", "Ni", "Ni", "Ni", "Ni", "Ge", "Ge", "Ge", "Ge", "Ge", "Ge", "Ge", "Ge", "Ge", "Ge", "Ge", "Ge", "Ni", "Ni", "Ni", "Ni", "Ni", "Ni", "Ni", "Ni", "Ni", "Ni", "Ni", "Ni", "Ge", "Ge", "Ge", "Ge", "Ge", "Ge", "Ge", "Ge", "Ge", "Ge", "Ge", "Ge"], "cartesian_positions_angstrom": [[-9.751, 0.415, -16.48], [-10.408, -6.207, -16.51], [-7.855, -8.079, -16.45], [-7.156, -1.522, -16.44], [-6.373, 2.386, -16.464], [-5.143, -10.102, -16.391], [-4.459, -6.108, -16.336], [-3.775, 0.516, -16.322], [-4.449, -3.404, -16.26], [-0.997, -1.41, -16.332], [-7.013, -4.24, -16.281], [-9.758, -2.316, -16.374], [-5.085, -1.327, -15.358], [-5.735, -8.086, -15.393], [-7.569, 0.576, -15.436], [-8.351, -6.037, -15.359], [-11.032, -4.224, -15.427], [-2.29, -3.3, -15.271], [-7.18, 3.903, -14.732], [-2.692, -6.373, -14.727], [-4.817, 2.09, -14.68], [-8.087, -2.73, -14.64], [-2.061, -0.053, -14.567], [-5.306, -4.702, -14.416], [-7.351, -7.553, -13.764], [-4.755, -6.886, -13.758], [-9.105, 0.787, -13.73], [-4.237, 0.067, -13.735], [-4.029, -2.691, -13.654], [-10.412, -2.784, -13.798], [-1.19, -2.14, -13.641], [-6.754, -0.83, -13.637], [-4.715, -9.582, -13.697], [-10.072, -5.526, -13.613], [-7.58, -4.812, -13.57], [-7.286, 1.957, -12.884], [-8.116, 5.384, -12.57], [-2.713, 1.834, -12.409], [-5.064, 2.364, -12.368], [-6.15, -3.389, -12.254], [-2.731, -6.258, -12.372], [-2.473, -3.713, -12.195], [-8.479, -0.936, -12.069], [-8.615, -6.654, -12.121], [-9.081, -3.569, -12.058], [-4.844, -1.251, -12.017], [-3.954, -8.131, -11.97], [-5.935, 1.624, -10.205], [-5.948, -4.414, -10.027], [-2.146, 1.312, -10.039], [-3.863, -5.802, -10.197], [-8.031, 5.777, -10.074], [-2.016, -4.174, -9.855], [-7.96, 0.201, -9.945], [-9.949, -4.244, -9.874], [-8.014, -5.73, -9.878], [-4.171, -0.045, -9.871], [-6.022, 2.84, -8.049], [-6.032, -2.915, -8.053], [-6.007, -8.552, -8.05], [-2.001, -2.734, -7.939], [-10.006, -2.747, -7.97], [-8.001, 4.297, -8.075], [-7.965, -1.384, -8.051], [-4.025, -7.095, -8.074], [-8.001, -7.162, -7.955], [-4.077, -1.475, -7.946], [-4.01, 0.0, -6.015], [-6.015, -4.253, -6.015], [-8.019, -5.671, -6.015], [-6.015, 1.418, -6.015], [-4.01, -11.341, -6.015], [-2.005, -4.253, -6.015], [-4.01, -5.671, -6.015], [-2.005, 1.418, -6.015], [-8.019, 0.0, -6.015], [-10.024, -4.253, -6.015], [-6.015, -8.506, -4.01], [-4.01, -1.418, -4.01], [-6.015, -2.835, -4.01], [-8.019, -7.088, -4.01], [-10.024, -2.835, -4.01], [-8.019, 4.253, -4.01], [-2.005, -2.835, -4.01], [-4.01, -7.088, -4.01], [-6.015, 2.835, -4.01], [-8.019, -1.418, -4.01], [-4.01, -5.671, -2.005], [-2.005, 1.418, -2.005], [-4.01, 0.0, -2.005], [-6.015, -4.253, -2.005], [-8.019, 0.0, -2.005], [-10.024, -4.253, -2.005], [0.0, 0.0, -2.005], [-2.005, -4.253, -2.005], [-8.019, -5.671, -2.005], [-6.015, 1.418, -2.005], [-2.005, -2.835, 0.0], [-4.01, -7.088, 0.0], [-6.015, -8.506, 0.0], [-4.01, -1.418, 0.0], [-6.015, 2.835, 0.0], [-8.019, -1.418, 0.0], [-10.024, -2.835, 0.0], [-8.019, 4.253, 0.0], [-6.015, -2.835, 0.0], [-8.019, -7.088, 0.0], [0.0, 0.0, 2.005], [-2.005, -4.253, 2.005], [-4.01, -5.671, 2.005], [-6.015, -9.924, 2.005], [-8.019, -5.671, 2.005], [-6.015, 1.418, 2.005], [-8.019, 0.0, 2.005], [-10.024, -4.253, 2.005], [-4.01, 0.0, 2.005], [-6.015, -4.253, 2.005], [-10.024, -2.835, 4.01], [-8.019, 4.253, 4.01], [-2.005, -2.835, 4.01], [-4.01, -7.088, 4.01], [-6.015, -2.835, 4.01], [-8.019, -7.088, 4.01], [-6.015, 2.835, 4.01], [-8.019, -1.418, 4.01], [-6.015, -8.506, 4.01], [-4.01, -1.418, 4.01], [-8.019, 0.0, 6.015], [-10.024, -4.253, 6.015], [0.0, 0.0, 6.015], [-2.005, -4.253, 6.015], [-4.01, 0.0, 6.015], [-6.015, -4.253, 6.015], [-8.019, -5.671, 6.015], [-6.015, 1.418, 6.015], [-4.01, -5.671, 6.015], [-2.005, 1.418, 6.015], [-4.059, -7.191, 7.902], [-3.996, -1.465, 7.997], [-8.008, -1.353, 8.049], [-7.996, 4.234, 8.085], [-6.034, -2.773, 7.941], [-9.995, -2.776, 7.949], [-8.017, -7.038, 8.13], [-1.998, -2.842, 8.03], [-6.091, -8.557, 8.044], [-5.962, 2.841, 8.04], [-4.079, -5.757, 9.804], [-7.989, 5.81, 9.974], [-5.991, -4.222, 9.876], [-4.03, -0.182, 10.048], [-8.061, 0.073, 10.067], [-9.992, -4.116, 9.961], [-2.12, -4.319, 10.005], [-5.922, 1.371, 10.046], [-2.089, 1.346, 10.053], [-8.03, -5.559, 10.168], [-4.3, -7.032, 11.845], [-10.319, -2.753, 11.975], [-5.768, -3.348, 12.087], [-4.949, 2.133, 12.196], [-5.944, -8.87, 12.265], [-8.248, -0.919, 12.337], [-7.641, 5.702, 12.438], [-2.703, -4.167, 12.409], [-4.406, -1.028, 12.504], [-8.086, 2.385, 12.699], [-8.006, -5.964, 12.697], [-6.483, -1.564, 13.651], [-3.432, 0.766, 13.735], [-7.625, -7.986, 13.762], [-3.962, -5.856, 13.817], [-4.182, -3.065, 13.819], [-9.99, -6.189, 13.92], [-9.215, 0.478, 13.934], [-9.166, -2.233, 13.963], [-6.747, -4.238, 13.938], [-4.662, -9.997, 13.982], [-8.486, 4.331, 14.036], [-6.15, 2.528, 14.094], [-3.406, -8.038, 14.681], [-2.687, -1.343, 14.69], [-6.072, -6.289, 14.729], [-5.52, 0.426, 14.808], [-8.843, -4.314, 14.879], [-8.158, 2.318, 15.166], [-2.44, 1.921, 15.445], [-3.059, -4.618, 15.492], [-5.798, -2.894, 15.56], [-5.063, 3.769, 15.67], [-8.333, -0.952, 15.665], [-7.688, 5.692, 15.697], [-3.705, 0.048, 16.466], [-4.357, -6.553, 16.48], [-9.755, -2.759, 16.554], [-7.027, -4.747, 16.547], [-3.66, -2.594, 16.523], [-4.347, -9.226, 16.546], [-1.093, -1.765, 16.63], [-6.924, -7.432, 16.592], [-6.224, -0.848, 16.634], [-6.338, 1.902, 16.672], [-9.612, -5.535, 16.704], [-9.057, 1.036, 16.75], [-7.61, -2.7, 17.651], [-4.201, 2.05, 17.65], [-4.897, -4.515, 17.597], [-1.646, 0.274, 17.642], [-10.344, -0.759, 17.666], [-6.966, 3.954, 17.72], [-7.27, 0.607, 18.341], [-7.885, -5.992, 18.318], [-4.535, -1.182, 18.298], [-5.236, -7.782, 18.268], [-1.999, -3.069, 18.315], [-10.664, -4.019, 18.278], [-9.312, -2.185, 19.316], [-5.937, 2.442, 19.321], [-6.578, -4.145, 19.316], [-3.276, 0.632, 19.398], [-4.002, -5.962, 19.343], [-0.691, -1.23, 19.328], [-6.654, -1.416, 19.36], [-7.308, -8.039, 19.392], [-4.076, -3.242, 19.385], [-4.751, -9.817, 19.376], [-9.42, 0.55, 19.378], [-10.038, -6.058, 19.363], [-8.721, -4.236, 20.316], [-5.373, 0.424, 20.461], [-6.083, -6.169, 20.447], [-2.774, -1.409, 20.464], [-3.409, -8.028, 20.394], [-8.083, 2.371, 20.374], [-8.354, -0.895, 21.028], [-5.06, 3.767, 20.992], [-5.766, -2.835, 21.074], [-2.381, 1.891, 21.152], [-3.108, -4.709, 21.082], [-7.751, 5.707, 21.016]]}, "structure_relaxed_in_r2scan": {"lattice_angstrom": [[-8.019, 5.671, 0.0], [-4.01, -11.341, 0.0], [0.764, 3.476, 38.515]], "species": ["Ni", "Ni", "Ni", "Ni", "Ni", "Ni", "Ni", "Ni", "Ni", "Ni", "Ni", "Ni", "Ge", "Ge", "Ge", "Ge", "Ge", "Ge", "Ge", "Ge", "Ge", "Ge", "Ge", "Ge", "Ni", "Ni", "Ni", "Ni", "Ni", "Ni", "Ni", "Ni", "Ni", "Ni", "Ni", "Ga", "As", "Ga", "Ni", "Ga", "Ni", "Ga", "As", "As", "Ga", "As", "As", "As", "As", "As", "Ga", "Ga", "As", "Ga", "As", "Ga", "Ga", "Ga", "Ga", "Ga", "Ga", "Ga", "As", "As", "As", "As", "As", "Ga", "As", "Ga", "As", "Ga", "As", "Ga", "As", "Ga", "As", "Ga", "As", "Ga", "As", "Ga", "As", "Ga", "As", "Ga", "As", "Ga", "As", "Ga", "As", "Ga", "As", "Ga", "As", "Ga", "As", "Ga", "As", "Ga", "As", "Ga", "As", "Ga", "As", "Ga", "As", "Ga", "As", "Ga", "As", "Ga", "As", "Ga", "As", "Ga", "As", "Ga", "As", "Ga", "As", "Ga", "As", "Ga", "As", "Ga", "As", "Ga", "As", "Ga", "As", "Ga", "As", "Ga", "As", "Ga", "As", "As", "As", "As", "As", "Ga", "Ga", "As", "Ga", "Ga", "Ga", "Ga", "Ga", "As", "Ga", "Ga", "As", "As", "As", "As", "Ga", "As", "Ga", "Ga", "Ga", "Ga", "As", "As", "Ga", "As", "As", "As", "Ni", "Ni", "Ni", "Ni", "Ni", "Ni", "Ni", "Ni", "Ni", "Ni", "Ni", "Ni", "Ge", "Ge", "Ge", "Ge", "Ge", "Ge", "Ge", "Ge", "Ge", "Ge", "Ge", "Ge", "Ni", "Ni", "Ni", "Ni", "Ni", "Ni", "Ni", "Ni", "Ni", "Ni", "Ni", "Ni", "Ge", "Ge", "Ge", "Ge", "Ge", "Ge", "Ge", "Ge", "Ge", "Ge", "Ge", "Ge", "Ni", "Ni", "Ni", "Ni", "Ni", "Ni", "Ni", "Ni", "Ni", "Ni", "Ni", "Ni", "Ge", "Ge", "Ge", "Ge", "Ge", "Ge", "Ge", "Ge", "Ge", "Ge", "Ge", "Ge"], "cartesian_positions_angstrom": [[-9.76, 0.369, -16.477], [-10.406, -6.272, -16.516], [-7.884, -8.116, -16.446], [-7.171, -1.566, -16.438], [-6.372, 2.354, -16.496], [-5.157, -10.146, -16.398], [-4.475, -6.141, -16.349], [-3.786, 0.486, -16.32], [-4.467, -3.444, -16.265], [-0.983, -1.459, -16.32], [-7.023, -4.265, -16.263], [-9.772, -2.343, -16.384], [-5.103, -1.359, -15.336], [-5.748, -8.125, -15.388], [-7.562, 0.549, -15.436], [-8.36, -6.062, -15.333], [-11.032, -4.271, -15.437], [-2.284, -3.333, -15.274], [-7.127, 3.86, -14.687], [-2.703, -6.411, -14.732], [-4.882, 2.083, -14.65], [-8.115, -2.72, -14.61], [-2.065, -0.093, -14.545], [-5.333, -4.738, -14.399], [-7.362, -7.59, -13.772], [-4.762, -6.918, -13.767], [-9.116, 0.768, -13.736], [-4.249, 0.061, -13.753], [-4.032, -2.74, -13.652], [-10.422, -2.816, -13.82], [-1.165, -2.169, -13.665], [-6.76, -0.86, -13.605], [-4.714, -9.636, -13.712], [-10.104, -5.509, -13.575], [-7.618, -4.8, -13.566], [-7.252, 1.877, -12.91], [-8.138, 5.335, -12.54], [-2.736, 1.776, -12.438], [-5.058, 2.403, -12.345], [-6.177, -3.381, -12.27], [-2.778, -6.245, -12.403], [-2.456, -3.721, -12.191], [-8.522, -0.929, -12.034], [-8.6, -6.632, -12.127], [-9.097, -3.514, -12.03], [-4.826, -1.263, -12.033], [-3.921, -8.168, -11.991], [-5.93, 1.623, -10.209], [-5.943, -4.39, -10.024], [-2.15, 1.329, -10.032], [-3.83, -5.78, -10.209], [-8.041, 5.789, -10.059], [-2.007, -4.133, -9.84], [-7.964, 0.222, -9.948], [-9.942, -4.267, -9.854], [-7.992, -5.736, -9.891], [-4.168, -0.046, -9.867], [-6.018, 2.837, -8.057], [-6.038, -2.904, -8.05], [-6.009, -8.54, -8.042], [-1.996, -2.719, -7.922], [-10.005, -2.746, -7.97], [-7.993, 4.304, -8.064], [-7.968, -1.369, -8.047], [-4.024, -7.083, -8.077], [-8.001, -7.154, -7.948], [-4.076, -1.473, -7.935], [-4.01, 0.0, -6.015], [-6.015, -4.253, -6.015], [-8.019, -5.671, -6.015], [-6.015, 1.418, -6.015], [-4.01, -11.341, -6.015], [-2.005, -4.253, -6.015], [-4.01, -5.671, -6.015], [-2.005, 1.418, -6.015], [-8.019, 0.0, -6.015], [-10.024, -4.253, -6.015], [-6.015, -8.506, -4.01], [-4.01, -1.418, -4.01], [-6.015, -2.835, -4.01], [-8.019, -7.088, -4.01], [-10.024, -2.835, -4.01], [-8.019, 4.253, -4.01], [-2.005, -2.835, -4.01], [-4.01, -7.088, -4.01], [-6.015, 2.835, -4.01], [-8.019, -1.418, -4.01], [-4.01, -5.671, -2.005], [-2.005, 1.418, -2.005], [-4.01, 0.0, -2.005], [-6.015, -4.253, -2.005], [-8.019, 0.0, -2.005], [-10.024, -4.253, -2.005], [0.0, 0.0, -2.005], [-2.005, -4.253, -2.005], [-8.019, -5.671, -2.005], [-6.015, 1.418, -2.005], [-2.005, -2.835, 0.0], [-4.01, -7.088, 0.0], [-6.015, -8.506, 0.0], [-4.01, -1.418, 0.0], [-6.015, 2.835, 0.0], [-8.019, -1.418, 0.0], [-10.024, -2.835, 0.0], [-8.019, 4.253, 0.0], [-6.015, -2.835, 0.0], [-8.019, -7.088, 0.0], [0.0, 0.0, 2.005], [-2.005, -4.253, 2.005], [-4.01, -5.671, 2.005], [-6.015, -9.924, 2.005], [-8.019, -5.671, 2.005], [-6.015, 1.418, 2.005], [-8.019, 0.0, 2.005], [-10.024, -4.253, 2.005], [-4.01, 0.0, 2.005], [-6.015, -4.253, 2.005], [-10.024, -2.835, 4.01], [-8.019, 4.253, 4.01], [-2.005, -2.835, 4.01], [-4.01, -7.088, 4.01], [-6.015, -2.835, 4.01], [-8.019, -7.088, 4.01], [-6.015, 2.835, 4.01], [-8.019, -1.418, 4.01], [-6.015, -8.506, 4.01], [-4.01, -1.418, 4.01], [-8.019, 0.0, 6.015], [-10.024, -4.253, 6.015], [0.0, 0.0, 6.015], [-2.005, -4.253, 6.015], [-4.01, 0.0, 6.015], [-6.015, -4.253, 6.015], [-8.019, -5.671, 6.015], [-6.015, 1.418, 6.015], [-4.01, -5.671, 6.015], [-2.005, 1.418, 6.015], [-4.058, -7.194, 7.894], [-3.994, -1.461, 7.981], [-8.014, -1.345, 8.049], [-7.993, 4.227, 8.068], [-6.037, -2.762, 7.936], [-9.992, -2.78, 7.965], [-8.015, -7.038, 8.118], [-1.996, -2.837, 8.02], [-6.092, -8.56, 8.044], [-5.958, 2.833, 8.041], [-4.059, -5.742, 9.786], [-7.982, 5.795, 9.958], [-5.979, -4.22, 9.858], [-4.018, -0.184, 10.04], [-8.057, 0.082, 10.072], [-9.992, -4.128, 9.976], [-2.114, -4.292, 9.994], [-5.912, 1.376, 10.04], [-2.075, 1.349, 10.043], [-8.011, -5.557, 10.158], [-4.322, -7.013, 11.816], [-10.479, -2.904, 12.079], [-5.753, -3.389, 12.087], [-4.944, 2.155, 12.199], [-5.979, -8.819, 12.249], [-8.183, -0.895, 12.358], [-7.637, 5.646, 12.417], [-2.716, -4.151, 12.403], [-4.397, -1.04, 12.487], [-8.06, 2.312, 12.678], [-7.979, -5.935, 12.688], [-6.453, -1.582, 13.644], [-3.472, 0.763, 13.735], [-7.626, -7.959, 13.775], [-3.979, -5.847, 13.807], [-4.179, -3.056, 13.828], [-9.966, -6.21, 13.906], [-9.223, 0.476, 13.923], [-9.174, -2.22, 13.924], [-6.734, -4.233, 13.951], [-4.631, -9.971, 13.937], [-8.483, 4.312, 14.024], [-6.136, 2.529, 14.102], [-3.405, -8.008, 14.669], [-2.687, -1.331, 14.661], [-6.081, -6.291, 14.706], [-5.543, 0.422, 14.806], [-8.852, -4.306, 14.828], [-8.139, 2.307, 15.135], [-2.439, 1.894, 15.424], [-3.068, -4.638, 15.491], [-5.794, -2.892, 15.579], [-5.059, 3.764, 15.674], [-8.346, -0.96, 15.638], [-7.687, 5.674, 15.658], [-3.708, 0.031, 16.459], [-4.355, -6.561, 16.466], [-9.768, -2.763, 16.533], [-7.032, -4.752, 16.538], [-3.638, -2.599, 16.509], [-4.337, -9.238, 16.518], [-1.083, -1.782, 16.617], [-6.901, -7.447, 16.577], [-6.247, -0.835, 16.649], [-6.349, 1.894, 16.684], [-9.615, -5.511, 16.68], [-9.043, 1.054, 16.735], [-7.624, -2.692, 17.639], [-4.196, 2.044, 17.64], [-4.894, -4.528, 17.602], [-1.646, 0.262, 17.634], [-10.333, -0.753, 17.654], [-6.957, 3.958, 17.702], [-7.277, 0.611, 18.358], [-7.883, -6.004, 18.3], [-4.544, -1.192, 18.296], [-5.229, -7.789, 18.266], [-2.0, -3.072, 18.319], [-10.67, -4.024, 18.276], [-9.311, -2.177, 19.323], [-5.922, 2.443, 19.312], [-6.588, -4.126, 19.31], [-3.279, 0.641, 19.407], [-3.981, -5.973, 19.36], [-0.676, -1.223, 19.325], [-6.671, -1.421, 19.375], [-7.305, -8.052, 19.404], [-4.087, -3.256, 19.406], [-4.773, -9.83, 19.386], [-9.425, 0.541, 19.387], [-10.038, -6.077, 19.357], [-8.728, -4.244, 20.299], [-5.384, 0.422, 20.474], [-6.085, -6.157, 20.447], [-2.772, -1.409, 20.458], [-3.404, -8.047, 20.405], [-8.076, 2.37, 20.376], [-8.356, -0.901, 21.057], [-5.06, 3.758, 21.006], [-5.782, -2.83, 21.095], [-2.377, 1.89, 21.182], [-3.115, -4.713, 21.108], [-7.748, 5.7, 21.03]]}}, {"contact_face": "(010)", "contact_strains_percent": [0.7, -2.3], "area_angstrom2": 91.0, "formula": "As56Ga56Ge46Ni48", "electron_barrier_eV": 0.71, "hole_barrier_eV": 0.52, "interface_energy_J_per_m2": 1.33, "rough_electron_barriers_at_the_semiconductors_upper_and_lower_faces_from_the_field_in_its_middle_eV": [0.78, 0.64], "k_mesh": [6, 2, 1], "largest_force_eV_per_angstrom": 0.062, "relaxation_settled": true, "thickest_mixed_layer_angstrom": 0.0, "contact_atoms": 94, "contact_atoms_over_3.6_angstrom_from_the_semiconductors": 70, "structure_from_the_learned_potential": {"lattice_angstrom": [[0.0, 5.671, 0.0], [-16.039, 0.0, 0.0], [7.774, -0.102, 42.225]], "species": ["Ni", "Ni", "Ni", "Ge", "Ni", "Ge", "Ge", "Ge", "Ni", "Ge", "Ge", "Ni", "Ni", "Ni", "Ni", "Ni", "Ge", "Ni", "Ge", "Ge", "Ge", "Ge", "Ni", "As", "As", "Ga", "Ga", "As", "Ga", "As", "Ga", "Ga", "Ga", "As", "As", "Ga", "Ga", "As", "As", "As", "As", "As", "Ga", "As", "Ga", "Ga", "Ga", "Ga", "Ga", "Ga", "Ga", "As", "As", "As", "As", "Ga", "As", "Ga", "As", "Ga", "As", "Ga", "As", "Ga", "As", "Ga", "As", "Ga", "As", "Ga", "As", "Ga", "As", "Ga", "As", "Ga", "As", "Ga", "As", "Ga", "As", "Ga", "As", "Ga", "As", "Ga", "As", "Ga", "As", "Ga", "As", "Ga", "As", "Ga", "As", "Ga", "As", "Ga", "As", "Ga", "As", "Ga", "As", "Ga", "As", "Ga", "As", "Ga", "As", "Ga", "As", "As", "As", "As", "As", "Ga", "Ga", "Ga", "Ga", "Ga", "Ga", "Ga", "As", "As", "As", "Ga", "As", "Ga", "As", "Ga", "As", "As", "Ga", "Ga", "As", "Ni", "Ge", "Ge", "Ge", "Ni", "Ni", "Ni", "Ni", "Ge", "Ni", "Ge", "Ge", "Ge", "Ni", "Ge", "Ge", "Ge", "Ge", "Ni", "Ni", "Ni", "Ni", "Ni", "Ni", "Ni", "Ni", "Ge", "Ge", "Ge", "Ge", "Ge", "Ge", "Ni", "Ni", "Ni", "Ni", "Ni", "Ni", "Ni", "Ni", "Ni", "Ge", "Ge", "Ge", "Ge", "Ge", "Ge", "Ni", "Ni", "Ni", "Ge", "Ge", "Ge", "Ge", "Ge", "Ge", "Ni", "Ni", "Ni", "Ni", "Ni", "Ni", "Ni", "Ni", "Ni", "Ge", "Ge", "Ge", "Ge", "Ge", "Ge"], "cartesian_positions_angstrom": [[-0.6, 5.241, -17.91], [-3.26, 4.544, -17.83], [-11.297, 5.28, -17.848], [-9.582, 1.14, -17.795], [-8.636, 4.56, -17.779], [-15.066, 1.203, -17.738], [-6.932, 3.014, -17.742], [-12.227, 3.037, -17.718], [-5.865, 5.217, -17.719], [-4.124, 1.103, -17.687], [-1.489, 3.017, -17.71], [-13.98, 4.656, -17.674], [-13.948, 2.525, -16.223], [-3.04, 2.442, -16.148], [-5.756, 1.879, -16.144], [-8.549, 2.372, -16.131], [-7.464, 5.838, -16.135], [-11.143, 1.75, -16.091], [-10.238, 3.979, -16.05], [-15.672, 4.133, -16.039], [-12.963, 5.938, -15.99], [-4.676, 4.042, -15.947], [-0.438, 1.902, -15.83], [-2.21, 1.391, -14.244], [-14.475, 1.528, -14.249], [-11.283, 5.34, -14.271], [-0.233, 5.538, -14.122], [-9.735, 1.601, -14.099], [-4.169, 5.513, -13.987], [-5.944, 1.49, -13.866], [-7.875, 5.681, -13.745], [-14.065, 2.886, -12.178], [-2.036, 2.736, -12.108], [-12.008, 4.285, -12.157], [-0.075, 4.24, -12.068], [-10.039, 2.841, -12.003], [-5.952, 2.876, -11.897], [-3.954, 4.232, -11.937], [-8.009, 4.2, -11.881], [-14.038, 1.442, -10.134], [-1.99, 1.412, -10.036], [-10.038, 1.402, -10.023], [-12.047, 5.669, -10.089], [-5.992, 1.393, -9.962], [-16.043, 5.666, -10.05], [-3.974, 5.663, -9.966], [-8.014, 5.686, -9.952], [-14.031, 2.815, -8.056], [-1.982, 2.838, -8.025], [-10.049, 2.838, -8.021], [-6.008, 2.841, -7.995], [-12.048, 4.264, -8.057], [-16.019, 4.258, -8.036], [-3.994, 4.238, -7.99], [-8.029, 4.237, -7.99], [-12.029, 0.0, -6.015], [-14.034, 1.418, -6.015], [-8.019, 0.0, -6.015], [-10.024, 1.418, -6.015], [-4.01, 0.0, -6.015], [-6.015, 1.418, -6.015], [0.0, 0.0, -6.015], [-2.005, 1.418, -6.015], [-10.024, 2.835, -4.01], [-12.029, 4.253, -4.01], [-6.015, 2.835, -4.01], [-8.019, 4.253, -4.01], [-2.005, 2.835, -4.01], [-4.01, 4.253, -4.01], [-14.034, 2.835, -4.01], [0.0, 4.253, -4.01], [-8.019, 0.0, -2.005], [-10.024, 1.418, -2.005], [-4.01, 0.0, -2.005], [-6.015, 1.418, -2.005], [0.0, 0.0, -2.005], [-2.005, 1.418, -2.005], [-12.029, 0.0, -2.005], [-14.034, 1.418, -2.005], [-6.015, 2.835, 0.0], [-8.019, 4.253, 0.0], [-2.005, 2.835, 0.0], [-4.01, 4.253, 0.0], [-14.034, 2.835, 0.0], [0.0, 4.253, 0.0], [-10.024, 2.835, 0.0], [-12.029, 4.253, 0.0], [-4.01, 0.0, 2.005], [-6.015, 1.418, 2.005], [0.0, 0.0, 2.005], [-2.005, 1.418, 2.005], [-12.029, 0.0, 2.005], [-14.034, 1.418, 2.005], [-8.019, 0.0, 2.005], [-10.024, 1.418, 2.005], [-2.005, 2.835, 4.01], [-4.01, 4.253, 4.01], [-14.034, 2.835, 4.01], [0.0, 4.253, 4.01], [-10.024, 2.835, 4.01], [-12.029, 4.253, 4.01], [-6.015, 2.835, 4.01], [-8.019, 4.253, 4.01], [0.0, 0.0, 6.015], [-2.005, 1.418, 6.015], [-12.029, 0.0, 6.015], [-14.034, 1.418, 6.015], [-8.019, 0.0, 6.015], [-10.024, 1.418, 6.015], [-4.01, 0.0, 6.015], [-6.015, 1.418, 6.015], [-12.031, 4.245, 8.007], [-7.991, 4.231, 8.012], [-0.034, 4.246, 8.025], [-4.008, 4.292, 8.079], [-10.017, 2.847, 7.991], [-14.047, 2.855, 8.006], [-5.972, 2.838, 8.024], [-2.046, 2.822, 8.039], [-0.065, 5.74, 9.976], [-12.062, 5.667, 10.004], [-7.95, 5.685, 9.98], [-10.0, 1.333, 9.911], [-14.058, 1.396, 9.973], [-5.986, 1.441, 10.062], [-4.027, 5.621, 10.192], [-2.058, 1.456, 10.093], [-9.968, 2.835, 11.751], [-11.997, 4.209, 11.951], [-13.952, 2.737, 11.985], [-15.918, 4.404, 12.02], [-8.024, 4.396, 12.06], [-6.2, 2.696, 12.147], [-1.934, 2.819, 12.176], [-4.113, 4.16, 12.273], [-6.104, 4.623, 13.881], [-12.699, 1.162, 14.005], [-1.882, 1.109, 14.017], [-6.997, 1.201, 14.012], [-14.323, 5.095, 14.134], [-0.868, 4.531, 14.131], [-8.736, 5.25, 14.131], [-11.666, 4.67, 14.195], [-9.92, 3.03, 14.166], [-3.536, 5.218, 14.212], [-15.15, 2.822, 14.262], [-7.662, 3.952, 15.694], [-5.153, 5.785, 15.725], [-8.695, 1.707, 15.713], [-2.489, 3.847, 15.755], [-13.199, 3.943, 15.824], [-15.836, 5.72, 15.828], [-10.414, 5.814, 15.737], [-11.506, 2.342, 15.776], [-0.767, 2.286, 15.828], [-3.358, 1.617, 15.864], [-6.068, 2.325, 15.905], [-14.128, 1.6, 15.977], [-0.871, 4.483, 17.556], [-6.155, 4.509, 17.516], [-11.49, 4.509, 17.484], [-4.456, 2.895, 17.52], [-9.807, 2.892, 17.48], [-15.213, 2.921, 17.597], [-1.816, 1.068, 17.581], [-7.168, 1.078, 17.533], [-12.465, 1.065, 17.559], [-3.509, 5.134, 17.51], [-8.828, 5.151, 17.456], [-14.202, 5.159, 17.612], [-3.434, 1.66, 19.286], [-8.768, 1.671, 19.257], [-14.114, 1.646, 19.269], [-6.104, 2.333, 19.236], [-11.415, 2.326, 19.259], [-0.776, 2.325, 19.32], [-5.107, 5.738, 19.246], [-10.432, 5.723, 19.235], [-15.83, 5.739, 19.295], [-2.471, 3.921, 19.284], [-7.796, 3.933, 19.231], [-13.105, 3.899, 19.263], [-0.815, 4.476, 21.016], [-6.178, 4.507, 20.961], [-11.51, 4.494, 20.979], [-4.521, 2.895, 21.006], [-9.826, 2.91, 20.987], [-15.146, 2.882, 21.026], [-1.823, 1.051, 21.02], [-7.143, 1.106, 20.997], [-12.495, 1.087, 21.006], [-3.53, 5.161, 21.022], [-8.832, 5.166, 20.998], [-14.172, 5.15, 20.991], [-3.455, 1.657, 22.721], [-8.785, 1.671, 22.697], [-14.079, 1.647, 22.799], [-6.103, 2.317, 22.804], [-11.422, 2.299, 22.734], [-0.75, 2.313, 22.712], [-5.168, 5.735, 22.742], [-10.48, 5.732, 22.718], [-15.773, 5.717, 22.749], [-2.462, 3.888, 22.712], [-7.753, 3.915, 22.698], [-13.118, 3.902, 22.721]]}, "structure_relaxed_in_r2scan": {"lattice_angstrom": [[0.0, 5.671, 0.0], [-16.039, 0.0, 0.0], [7.79, -0.107, 42.217]], "species": ["Ni", "Ni", "Ni", "Ge", "Ni", "Ge", "Ge", "Ge", "Ni", "Ge", "Ge", "Ni", "Ni", "Ni", "Ni", "Ni", "Ge", "Ni", "Ge", "Ge", "Ge", "Ge", "Ni", "As", "As", "Ga", "Ga", "As", "Ga", "As", "Ga", "Ga", "Ga", "As", "As", "Ga", "Ga", "As", "As", "As", "As", "As", "Ga", "As", "Ga", "Ga", "Ga", "Ga", "Ga", "Ga", "Ga", "As", "As", "As", "As", "Ga", "As", "Ga", "As", "Ga", "As", "Ga", "As", "Ga", "As", "Ga", "As", "Ga", "As", "Ga", "As", "Ga", "As", "Ga", "As", "Ga", "As", "Ga", "As", "Ga", "As", "Ga", "As", "Ga", "As", "Ga", "As", "Ga", "As", "Ga", "As", "Ga", "As", "Ga", "As", "Ga", "As", "Ga", "As", "Ga", "As", "Ga", "As", "Ga", "As", "Ga", "As", "Ga", "As", "Ga", "As", "As", "As", "As", "As", "Ga", "Ga", "Ga", "Ga", "Ga", "Ga", "Ga", "As", "As", "As", "Ga", "As", "Ga", "As", "Ga", "As", "As", "Ga", "Ga", "As", "Ni", "Ge", "Ge", "Ge", "Ni", "Ni", "Ni", "Ni", "Ge", "Ni", "Ge", "Ge", "Ge", "Ni", "Ge", "Ge", "Ge", "Ge", "Ni", "Ni", "Ni", "Ni", "Ni", "Ni", "Ni", "Ni", "Ge", "Ge", "Ge", "Ge", "Ge", "Ge", "Ni", "Ni", "Ni", "Ni", "Ni", "Ni", "Ni", "Ni", "Ni", "Ge", "Ge", "Ge", "Ge", "Ge", "Ge", "Ni", "Ni", "Ni", "Ge", "Ge", "Ge", "Ge", "Ge", "Ge", "Ni", "Ni", "Ni", "Ni", "Ni", "Ni", "Ni", "Ni", "Ni", "Ge", "Ge", "Ge", "Ge", "Ge", "Ge"], "cartesian_positions_angstrom": [[-0.592, 5.257, -17.906], [-3.258, 4.558, -17.819], [-11.309, 5.284, -17.826], [-9.589, 1.136, -17.777], [-8.663, 4.56, -17.772], [-15.053, 1.226, -17.744], [-6.938, 3.026, -17.73], [-12.233, 3.046, -17.704], [-5.862, 5.226, -17.737], [-4.133, 1.12, -17.686], [-1.479, 3.053, -17.714], [-13.985, 4.64, -17.668], [-13.95, 2.525, -16.177], [-3.02, 2.448, -16.144], [-5.762, 1.87, -16.14], [-8.564, 2.355, -16.111], [-7.454, 5.823, -16.147], [-11.186, 1.747, -16.054], [-10.242, 3.957, -16.044], [-15.655, 4.142, -16.041], [-12.985, 5.934, -16.013], [-4.714, 4.029, -15.978], [-0.445, 1.93, -15.816], [-2.218, 1.378, -14.224], [-14.461, 1.502, -14.217], [-11.254, 5.316, -14.268], [-0.235, 5.539, -14.115], [-9.754, 1.601, -14.095], [-4.16, 5.496, -14.004], [-5.935, 1.485, -13.852], [-7.865, 5.671, -13.766], [-14.052, 2.884, -12.162], [-2.047, 2.729, -12.11], [-12.014, 4.304, -12.131], [-0.077, 4.225, -12.066], [-10.048, 2.849, -11.998], [-5.941, 2.873, -11.893], [-3.951, 4.243, -11.924], [-8.008, 4.19, -11.888], [-14.038, 1.443, -10.12], [-1.986, 1.415, -10.03], [-10.034, 1.402, -10.023], [-12.045, 5.678, -10.071], [-5.993, 1.39, -9.961], [-16.04, 5.666, -10.054], [-3.97, 5.672, -9.96], [-8.014, 5.679, -9.965], [-14.033, 2.818, -8.051], [-1.981, 2.838, -8.024], [-10.044, 2.837, -8.023], [-6.01, 2.839, -7.998], [-12.046, 4.262, -8.049], [-16.02, 4.261, -8.034], [-3.995, 4.237, -7.989], [-8.027, 4.24, -7.992], [-12.029, 0.0, -6.015], [-14.034, 1.418, -6.015], [-8.019, 0.0, -6.015], [-10.024, 1.418, -6.015], [-4.01, 0.0, -6.015], [-6.015, 1.418, -6.015], [0.0, 0.0, -6.015], [-2.005, 1.418, -6.015], [-10.024, 2.835, -4.01], [-12.029, 4.253, -4.01], [-6.015, 2.835, -4.01], [-8.019, 4.253, -4.01], [-2.005, 2.835, -4.01], [-4.01, 4.253, -4.01], [-14.034, 2.835, -4.01], [0.0, 4.253, -4.01], [-8.019, 0.0, -2.005], [-10.024, 1.418, -2.005], [-4.01, 0.0, -2.005], [-6.015, 1.418, -2.005], [0.0, 0.0, -2.005], [-2.005, 1.418, -2.005], [-12.029, 0.0, -2.005], [-14.034, 1.418, -2.005], [-6.015, 2.835, 0.0], [-8.019, 4.253, 0.0], [-2.005, 2.835, 0.0], [-4.01, 4.253, 0.0], [-14.034, 2.835, 0.0], [0.0, 4.253, 0.0], [-10.024, 2.835, 0.0], [-12.029, 4.253, 0.0], [-4.01, 0.0, 2.005], [-6.015, 1.418, 2.005], [0.0, 0.0, 2.005], [-2.005, 1.418, 2.005], [-12.029, 0.0, 2.005], [-14.034, 1.418, 2.005], [-8.019, 0.0, 2.005], [-10.024, 1.418, 2.005], [-2.005, 2.835, 4.01], [-4.01, 4.253, 4.01], [-14.034, 2.835, 4.01], [0.0, 4.253, 4.01], [-10.024, 2.835, 4.01], [-12.029, 4.253, 4.01], [-6.015, 2.835, 4.01], [-8.019, 4.253, 4.01], [0.0, 0.0, 6.015], [-2.005, 1.418, 6.015], [-12.029, 0.0, 6.015], [-14.034, 1.418, 6.015], [-8.019, 0.0, 6.015], [-10.024, 1.418, 6.015], [-4.01, 0.0, 6.015], [-6.015, 1.418, 6.015], [-12.028, 4.246, 8.001], [-7.988, 4.229, 8.008], [-0.028, 4.251, 8.019], [-4.004, 4.305, 8.077], [-10.017, 2.843, 7.996], [-14.043, 2.861, 8.0], [-5.966, 2.848, 8.019], [-2.043, 2.841, 8.022], [-0.049, 5.749, 9.968], [-12.065, 5.667, 9.997], [-7.93, 5.7, 9.961], [-9.995, 1.323, 9.904], [-14.05, 1.41, 9.961], [-5.97, 1.454, 10.053], [-4.014, 5.622, 10.209], [-2.044, 1.464, 10.06], [-9.953, 2.844, 11.746], [-11.993, 4.204, 11.932], [-13.961, 2.758, 11.987], [-15.877, 4.421, 12.013], [-8.018, 4.399, 12.014], [-6.197, 2.703, 12.155], [-1.928, 2.792, 12.161], [-4.082, 4.133, 12.273], [-6.09, 4.656, 13.861], [-12.698, 1.133, 14.083], [-1.874, 1.106, 14.032], [-7.033, 1.196, 14.016], [-14.294, 5.072, 14.126], [-0.889, 4.53, 14.107], [-8.733, 5.232, 14.092], [-11.654, 4.638, 14.195], [-9.92, 2.999, 14.169], [-3.572, 5.237, 14.214], [-15.139, 2.833, 14.274], [-7.69, 3.962, 15.708], [-5.174, 5.82, 15.733], [-8.704, 1.69, 15.726], [-2.495, 3.863, 15.747], [-13.198, 3.914, 15.832], [-15.852, 5.727, 15.8], [-10.4, 5.783, 15.733], [-11.508, 2.316, 15.794], [-0.774, 2.298, 15.811], [-3.368, 1.638, 15.854], [-6.077, 2.342, 15.899], [-14.144, 1.586, 16.003], [-0.865, 4.49, 17.542], [-6.156, 4.519, 17.502], [-11.498, 4.504, 17.488], [-4.452, 2.916, 17.514], [-9.805, 2.898, 17.48], [-15.218, 2.921, 17.599], [-1.812, 1.076, 17.562], [-7.161, 1.084, 17.531], [-12.464, 1.047, 17.562], [-3.506, 5.144, 17.498], [-8.825, 5.15, 17.499], [-14.204, 5.145, 17.614], [-3.437, 1.663, 19.268], [-8.772, 1.669, 19.264], [-14.114, 1.647, 19.276], [-6.097, 2.337, 19.24], [-11.415, 2.316, 19.263], [-0.777, 2.323, 19.326], [-5.105, 5.738, 19.238], [-10.451, 5.727, 19.244], [-15.831, 5.738, 19.287], [-2.473, 3.919, 19.27], [-7.791, 3.922, 19.239], [-13.106, 3.89, 19.266], [-0.822, 4.481, 21.015], [-6.166, 4.508, 20.962], [-11.508, 4.495, 20.99], [-4.5, 2.897, 20.996], [-9.827, 2.912, 20.991], [-15.148, 2.889, 21.027], [-1.828, 1.051, 21.018], [-7.128, 1.097, 20.996], [-12.49, 1.074, 21.011], [-3.525, 5.157, 21.013], [-8.83, 5.176, 20.988], [-14.177, 5.145, 20.987], [-3.447, 1.66, 22.732], [-8.779, 1.672, 22.701], [-14.084, 1.648, 22.79], [-6.09, 2.323, 22.778], [-11.419, 2.297, 22.735], [-0.754, 2.309, 22.706], [-5.158, 5.734, 22.746], [-10.478, 5.742, 22.722], [-15.78, 5.721, 22.754], [-2.47, 3.888, 22.713], [-7.757, 3.914, 22.689], [-13.11, 3.894, 22.724]]}}, {"contact_face": "(001)", "contact_strains_percent": [5.6, -2.0], "area_angstrom2": 113.7, "formula": "As70Ga71Ge48Ni60", "electron_barrier_eV": 0.78, "hole_barrier_eV": 0.45, "interface_energy_J_per_m2": 1.13, "k_mesh": [4, 2, 1], "largest_force_eV_per_angstrom": 0.081, "relaxation_settled": true, "thickest_mixed_layer_angstrom": 0.1, "contact_atoms": 108, "contact_atoms_over_3.6_angstrom_from_the_semiconductors": 58, "structure_from_the_learned_potential": {"lattice_angstrom": [[4.01, 5.671, 0.0], [-12.029, 11.341, 0.0], [-3.236, -1.427, 40.555]], "species": ["Ni", "Ni", "Ni", "Ni", "Ni", "Ni", "Ge", "Ge", "Ge", "Ge", "Ge", "Ge", "Ge", "Ge", "Ge", "Ge", "Ge", "Ge", "Ni", "Ni", "Ni", "Ni", "Ni", "Ni", "Ni", "Ni", "Ni", "Ni", "Ni", "Ni", "Ga", "Ga", "As", "Ga", "As", "As", "As", "Ga", "As", "Ga", "As", "Ga", "Ga", "As", "As", "Ga", "Ga", "Ga", "As", "As", "As", "Ga", "As", "Ga", "As", "As", "As", "Ga", "Ga", "Ga", "Ga", "Ga", "Ga", "Ga", "Ga", "As", "As", "As", "As", "As", "Ga", "As", "Ga", "As", "Ga", "As", "Ga", "As", "Ga", "As", "Ga", "As", "Ga", "As", "Ga", "As", "Ga", "As", "Ga", "As", "Ga", "As", "Ga", "As", "Ga", "As", "Ga", "As", "Ga", "As", "Ga", "As", "Ga", "As", "Ga", "As", "Ga", "As", "Ga", "As", "Ga", "As", "Ga", "As", "Ga", "As", "Ga", "As", "Ga", "As", "Ga", "As", "Ga", "As", "Ga", "As", "Ga", "As", "Ga", "As", "Ga", "As", "Ga", "As", "Ga", "As", "Ga", "As", "Ga", "As", "As", "As", "As", "As", "As", "Ga", "Ga", "Ga", "Ga", "Ga", "Ga", "Ga", "As", "Ga", "As", "Ga", "As", "As", "Ga", "As", "As", "As", "Ga", "Ga", "Ga", "As", "As", "As", "Ga", "Ga", "Ga", "Ni", "Ni", "Ni", "Ni", "Ni", "Ni", "Ni", "Ni", "Ni", "Ni", "Ni", "Ni", "Ge", "Ge", "Ge", "Ge", "Ge", "Ge", "Ge", "Ge", "Ge", "Ge", "Ge", "Ge", "Ni", "Ni", "Ni", "Ni", "Ni", "Ni", "Ni", "Ni", "Ni", "Ni", "Ni", "Ni", "Ge", "Ge", "Ge", "Ge", "Ge", "Ge", "Ge", "Ge", "Ge", "Ge", "Ge", "Ge", "Ni", "Ni", "Ni", "Ni", "Ni", "Ni", "Ni", "Ni", "Ni", "Ni", "Ni", "Ni", "Ge", "Ge", "Ge", "Ge", "Ge", "Ge", "Ge", "Ge", "Ge", "Ge", "Ge", "Ge", "Ni", "Ni", "Ni", "Ni", "Ni", "Ni"], "cartesian_positions_angstrom": [[-2.134, 2.592, -18.162], [-9.471, 11.041, -18.134], [-2.742, 11.039, -18.056], [-0.168, 5.419, -18.066], [-4.761, 8.277, -17.995], [-7.567, 13.924, -18.032], [2.201, 5.98, -17.621], [0.249, 3.116, -17.573], [-2.34, 8.792, -17.452], [-7.137, 11.681, -17.461], [-5.167, 14.468, -17.485], [-4.322, 6.011, -17.359], [-4.296, 11.92, -16.621], [-10.947, 11.833, -16.598], [-6.285, 9.216, -16.397], [-3.397, 3.461, -16.419], [-9.07, 14.823, -16.388], [-1.491, 6.263, -16.229], [-1.126, 3.96, -15.912], [0.852, 6.829, -15.909], [-3.853, 9.604, -15.819], [-6.66, 15.237, -15.755], [-5.197, 7.314, -15.592], [-8.226, 12.758, -15.586], [3.078, 5.627, -15.432], [-8.282, 8.264, -15.363], [0.892, 2.454, -15.368], [-1.297, 8.463, -15.296], [-6.119, 11.293, -15.296], [-3.506, 5.324, -15.033], [-1.894, 10.777, -15.108], [0.806, 4.79, -14.606], [-1.403, 2.045, -14.51], [-8.359, 10.535, -14.508], [-3.214, 7.603, -14.382], [-6.314, 13.387, -14.283], [-6.789, 7.261, -13.86], [-7.291, 16.6, -13.832], [-9.74, 12.825, -13.771], [-4.354, 10.954, -13.801], [-3.975, 4.326, -12.564], [-2.0, 8.51, -12.226], [-1.904, 2.961, -12.209], [0.138, 4.376, -12.155], [-8.093, 9.968, -12.015], [-6.03, 14.16, -11.875], [-9.965, 14.27, -11.818], [-6.182, 8.47, -11.816], [-4.099, 9.756, -11.77], [-7.961, 15.625, -11.749], [-1.989, 7.062, -10.198], [-3.977, 5.563, -10.295], [2.018, 7.216, -10.124], [0.064, 5.735, -10.118], [-6.028, 12.683, -9.96], [-6.02, 6.949, -9.962], [-10.007, 12.807, -9.888], [-8.07, 11.334, -9.994], [-8.027, 17.159, -9.898], [-4.037, 11.283, -9.891], [-1.976, 8.452, -8.092], [-2.01, 2.873, -8.042], [-6.006, 8.458, -8.014], [-6.024, 14.181, -8.007], [-10.038, 14.247, -7.945], [-4.014, 4.273, -8.122], [-0.003, 4.314, -8.061], [-8.012, 9.891, -8.014], [-8.02, 15.623, -7.988], [-4.0, 9.848, -7.949], [-8.019, 11.341, -6.015], [-6.015, 12.759, -6.015], [-4.01, 5.671, -6.015], [-2.005, 7.088, -6.015], [-4.01, 11.341, -6.015], [-6.015, 7.088, -6.015], [0.0, 0.0, -6.015], [-10.024, 12.759, -6.015], [0.0, 5.671, -6.015], [2.005, 7.088, -6.015], [-6.015, 14.176, -4.01], [-8.019, 9.924, -4.01], [-2.005, 8.506, -4.01], [-4.01, 4.253, -4.01], [-6.015, 8.506, -4.01], [-4.01, 9.924, -4.01], [2.005, 2.835, -4.01], [-8.019, 15.594, -4.01], [-2.005, 2.835, -4.01], [0.0, 4.253, -4.01], [-8.019, 11.341, -2.005], [-6.015, 12.759, -2.005], [-4.01, 5.671, -2.005], [-2.005, 7.088, -2.005], [-4.01, 11.341, -2.005], [-6.015, 7.088, -2.005], [4.01, 5.671, -2.005], [-10.024, 12.759, -2.005], [0.0, 5.671, -2.005], [2.005, 7.088, -2.005], [-6.015, 14.176, 0.0], [-8.019, 9.924, 0.0], [-2.005, 8.506, 0.0], [-4.01, 4.253, 0.0], [-6.015, 8.506, 0.0], [-4.01, 9.924, 0.0], [2.005, 2.835, 0.0], [-8.019, 15.594, 0.0], [-2.005, 2.835, 0.0], [0.0, 4.253, 0.0], [-8.019, 11.341, 2.005], [-6.015, 12.759, 2.005], [-4.01, 5.671, 2.005], [-2.005, 7.088, 2.005], [-4.01, 11.341, 2.005], [-6.015, 7.088, 2.005], [0.0, 0.0, 2.005], [-10.024, 12.759, 2.005], [0.0, 5.671, 2.005], [2.005, 7.088, 2.005], [-6.015, 14.176, 4.01], [-8.019, 9.924, 4.01], [-2.005, 8.506, 4.01], [-4.01, 4.253, 4.01], [-6.015, 8.506, 4.01], [-4.01, 9.924, 4.01], [2.005, 2.835, 4.01], [-8.019, 15.594, 4.01], [-2.005, 2.835, 4.01], [0.0, 4.253, 4.01], [-8.019, 11.341, 6.015], [-6.015, 12.759, 6.015], [-4.01, 5.671, 6.015], [-2.005, 7.088, 6.015], [-4.01, 11.341, 6.015], [-6.015, 7.088, 6.015], [0.0, 0.0, 6.015], [-10.024, 12.759, 6.015], [0.0, 5.671, 6.015], [2.005, 7.088, 6.015], [-4.006, 9.935, 7.955], [-0.018, 4.142, 7.962], [-4.012, 4.176, 7.999], [-7.987, 15.637, 8.117], [-8.046, 10.016, 8.09], [-6.047, 8.628, 7.913], [-6.01, 14.221, 8.012], [-2.015, 2.762, 8.009], [-2.04, 8.485, 8.034], [-9.97, 14.13, 8.16], [-3.97, 11.444, 9.85], [-0.158, 5.607, 9.866], [-5.977, 7.131, 9.792], [-4.025, 5.676, 9.899], [1.996, 6.785, 9.827], [-8.023, 11.465, 10.135], [-5.975, 12.871, 10.076], [-2.069, 7.147, 10.08], [-7.819, 16.912, 10.326], [-9.978, 12.968, 10.43], [-0.969, 4.33, 11.836], [-3.839, 10.063, 11.852], [1.467, 8.025, 11.784], [-7.328, 14.669, 11.908], [-5.377, 8.134, 11.891], [-4.331, 4.88, 12.292], [-7.724, 10.547, 12.457], [1.981, 4.904, 12.521], [-2.53, 7.754, 12.58], [-5.22, 13.111, 12.606], [0.057, 2.047, 12.955], [-9.574, 13.973, 13.022], [-7.799, 16.722, 13.206], [-5.494, 10.848, 13.31], [-0.23, 8.442, 13.332], [-2.309, 5.45, 13.377], [-7.174, 8.49, 13.377], [-2.228, 10.01, 13.565], [-4.717, 6.734, 13.769], [-9.544, 9.591, 13.777], [-7.401, 12.549, 13.783], [0.184, 4.227, 13.894], [1.92, 6.794, 13.906], [-9.744, 11.916, 14.292], [-3.233, 11.986, 14.35], [-0.453, 6.431, 14.503], [-7.835, 14.753, 14.556], [-5.212, 8.952, 14.625], [-2.386, 3.464, 14.624], [1.486, 3.119, 15.453], [-1.338, 8.871, 15.478], [-6.057, 11.611, 15.489], [-3.298, 5.957, 15.507], [3.415, 5.934, 15.488], [-8.089, 8.824, 15.555], [-1.733, 11.119, 16.025], [-8.435, 11.092, 16.097], [0.981, 5.41, 16.078], [-0.9, 2.551, 16.075], [-6.374, 13.868, 16.126], [-3.707, 8.184, 16.15], [-1.368, 6.874, 16.766], [-3.378, 3.979, 16.8], [-4.103, 12.444, 16.718], [-8.692, 15.303, 16.762], [-6.082, 9.642, 16.814], [-10.683, 12.475, 16.697], [1.09, 7.38, 17.338], [-0.932, 4.569, 17.335], [-5.689, 7.361, 17.372], [-10.292, 10.21, 17.369], [-3.624, 10.215, 17.346], [-8.288, 13.026, 17.401], [1.852, 4.88, 18.336], [-0.107, 2.032, 18.326], [-4.864, 4.904, 18.325], [-5.485, 13.367, 18.377], [-2.827, 7.721, 18.386], [-7.506, 10.55, 18.397], [-7.758, 16.765, 18.937], [-9.743, 13.952, 18.956], [-2.411, 5.438, 18.932], [-7.074, 8.273, 18.998], [-0.378, 8.306, 18.924], [-5.046, 11.112, 18.988], [1.97, 6.868, 19.586], [-0.064, 4.014, 19.59], [-4.751, 6.865, 19.631], [-9.411, 9.686, 19.63], [-2.735, 9.718, 19.614], [-7.383, 12.512, 19.665], [-0.49, 6.306, 20.142], [-2.504, 3.471, 20.209], [-3.135, 11.965, 20.298], [-7.816, 14.783, 20.195], [-5.131, 9.134, 20.245], [-9.884, 11.967, 20.217], [3.39, 5.948, 21.194], [1.36, 3.088, 21.196], [-3.296, 5.979, 21.223], [-7.976, 8.781, 21.243], [-1.262, 8.828, 21.188], [-5.909, 11.639, 21.272], [0.946, 5.365, 21.723], [-1.061, 2.528, 21.779], [-1.654, 11.055, 21.906], [-6.418, 13.9, 21.851], [-3.649, 8.285, 21.864], [-8.413, 11.059, 21.751]]}, "structure_relaxed_in_r2scan": {"lattice_angstrom": [[4.01, 5.671, 0.0], [-12.029, 11.341, 0.0], [-3.22, -1.429, 40.574]], "species": ["Ni", "Ni", "Ni", "Ni", "Ni", "Ni", "Ge", "Ge", "Ge", "Ge", "Ge", "Ge", "Ge", "Ge", "Ge", "Ge", "Ge", "Ge", "Ni", "Ni", "Ni", "Ni", "Ni", "Ni", "Ni", "Ni", "Ni", "Ni", "Ni", "Ni", "Ga", "Ga", "As", "Ga", "As", "As", "As", "Ga", "As", "Ga", "As", "Ga", "Ga", "As", "As", "Ga", "Ga", "Ga", "As", "As", "As", "Ga", "As", "Ga", "As", "As", "As", "Ga", "Ga", "Ga", "Ga", "Ga", "Ga", "Ga", "Ga", "As", "As", "As", "As", "As", "Ga", "As", "Ga", "As", "Ga", "As", "Ga", "As", "Ga", "As", "Ga", "As", "Ga", "As", "Ga", "As", "Ga", "As", "Ga", "As", "Ga", "As", "Ga", "As", "Ga", "As", "Ga", "As", "Ga", "As", "Ga", "As", "Ga", "As", "Ga", "As", "Ga", "As", "Ga", "As", "Ga", "As", "Ga", "As", "Ga", "As", "Ga", "As", "Ga", "As", "Ga", "As", "Ga", "As", "Ga", "As", "Ga", "As", "Ga", "As", "Ga", "As", "Ga", "As", "Ga", "As", "Ga", "As", "Ga", "As", "As", "As", "As", "As", "As", "Ga", "Ga", "Ga", "Ga", "Ga", "Ga", "Ga", "As", "Ga", "As", "Ga", "As", "As", "Ga", "As", "As", "As", "Ga", "Ga", "Ga", "As", "As", "As", "Ga", "Ga", "Ga", "Ni", "Ni", "Ni", "Ni", "Ni", "Ni", "Ni", "Ni", "Ni", "Ni", "Ni", "Ni", "Ge", "Ge", "Ge", "Ge", "Ge", "Ge", "Ge", "Ge", "Ge", "Ge", "Ge", "Ge", "Ni", "Ni", "Ni", "Ni", "Ni", "Ni", "Ni", "Ni", "Ni", "Ni", "Ni", "Ni", "Ge", "Ge", "Ge", "Ge", "Ge", "Ge", "Ge", "Ge", "Ge", "Ge", "Ge", "Ge", "Ni", "Ni", "Ni", "Ni", "Ni", "Ni", "Ni", "Ni", "Ni", "Ni", "Ni", "Ni", "Ge", "Ge", "Ge", "Ge", "Ge", "Ge", "Ge", "Ge", "Ge", "Ge", "Ge", "Ge", "Ni", "Ni", "Ni", "Ni", "Ni", "Ni"], "cartesian_positions_angstrom": [[-2.15, 2.588, -18.18], [-9.494, 11.058, -18.152], [-2.802, 11.016, -18.06], [-0.181, 5.424, -18.051], [-4.753, 8.274, -18.011], [-7.542, 13.93, -18.047], [2.224, 5.991, -17.62], [0.243, 3.115, -17.586], [-2.338, 8.776, -17.452], [-7.133, 11.678, -17.457], [-5.169, 14.498, -17.482], [-4.339, 6.008, -17.366], [-4.338, 11.945, -16.614], [-10.995, 11.848, -16.614], [-6.289, 9.178, -16.447], [-3.425, 3.469, -16.456], [-9.09, 14.812, -16.412], [-1.452, 6.222, -16.154], [-1.155, 3.911, -15.906], [0.878, 6.857, -15.897], [-3.867, 9.614, -15.833], [-6.686, 15.224, -15.743], [-5.151, 7.314, -15.578], [-8.175, 12.784, -15.58], [3.044, 5.591, -15.422], [-8.248, 8.317, -15.388], [0.897, 2.504, -15.384], [-1.311, 8.448, -15.324], [-6.139, 11.197, -15.313], [-3.496, 5.312, -15.045], [-1.902, 10.796, -15.132], [0.737, 4.82, -14.579], [-1.376, 2.019, -14.475], [-8.402, 10.556, -14.49], [-3.201, 7.599, -14.353], [-6.234, 13.307, -14.299], [-6.823, 7.255, -13.876], [-7.307, 16.637, -13.82], [-9.757, 12.867, -13.795], [-4.385, 10.944, -13.783], [-3.954, 4.338, -12.53], [-1.974, 8.513, -12.218], [-1.896, 2.96, -12.192], [0.129, 4.396, -12.126], [-8.097, 9.972, -12.006], [-6.006, 14.122, -11.898], [-9.967, 14.286, -11.821], [-6.19, 8.454, -11.836], [-4.096, 9.731, -11.762], [-7.937, 15.605, -11.745], [-1.985, 7.078, -10.168], [-3.967, 5.569, -10.281], [2.035, 7.214, -10.115], [0.066, 5.746, -10.091], [-6.026, 12.68, -9.952], [-6.019, 6.955, -9.965], [-10.003, 12.814, -9.899], [-8.069, 11.336, -9.985], [-8.015, 17.144, -9.897], [-4.035, 11.279, -9.893], [-1.974, 8.462, -8.085], [-2.004, 2.87, -8.04], [-6.007, 8.455, -8.021], [-6.022, 14.179, -8.009], [-10.035, 14.245, -7.949], [-4.007, 4.279, -8.111], [0.003, 4.317, -8.057], [-8.009, 9.894, -8.01], [-8.015, 15.621, -7.984], [-4.0, 9.852, -7.949], [-8.019, 11.341, -6.015], [-6.015, 12.759, -6.015], [-4.01, 5.671, -6.015], [-2.005, 7.088, -6.015], [-4.01, 11.341, -6.015], [-6.015, 7.088, -6.015], [0.0, 0.0, -6.015], [-10.024, 12.759, -6.015], [0.0, 5.671, -6.015], [2.005, 7.088, -6.015], [-6.015, 14.176, -4.01], [-8.019, 9.924, -4.01], [-2.005, 8.506, -4.01], [-4.01, 4.253, -4.01], [-6.015, 8.506, -4.01], [-4.01, 9.924, -4.01], [2.005, 2.835, -4.01], [-8.019, 15.594, -4.01], [-2.005, 2.835, -4.01], [0.0, 4.253, -4.01], [-8.019, 11.341, -2.005], [-6.015, 12.759, -2.005], [-4.01, 5.671, -2.005], [-2.005, 7.088, -2.005], [-4.01, 11.341, -2.005], [-6.015, 7.088, -2.005], [4.01, 5.671, -2.005], [-10.024, 12.759, -2.005], [0.0, 5.671, -2.005], [2.005, 7.088, -2.005], [-6.015, 14.176, 0.0], [-8.019, 9.924, 0.0], [-2.005, 8.506, 0.0], [-4.01, 4.253, 0.0], [-6.015, 8.506, 0.0], [-4.01, 9.924, 0.0], [2.005, 2.835, 0.0], [-8.019, 15.594, 0.0], [-2.005, 2.835, 0.0], [0.0, 4.253, 0.0], [-8.019, 11.341, 2.005], [-6.015, 12.759, 2.005], [-4.01, 5.671, 2.005], [-2.005, 7.088, 2.005], [-4.01, 11.341, 2.005], [-6.015, 7.088, 2.005], [0.0, 0.0, 2.005], [-10.024, 12.759, 2.005], [0.0, 5.671, 2.005], [2.005, 7.088, 2.005], [-6.015, 14.176, 4.01], [-8.019, 9.924, 4.01], [-2.005, 8.506, 4.01], [-4.01, 4.253, 4.01], [-6.015, 8.506, 4.01], [-4.01, 9.924, 4.01], [2.005, 2.835, 4.01], [-8.019, 15.594, 4.01], [-2.005, 2.835, 4.01], [0.0, 4.253, 4.01], [-8.019, 11.341, 6.015], [-6.015, 12.759, 6.015], [-4.01, 5.671, 6.015], [-2.005, 7.088, 6.015], [-4.01, 11.341, 6.015], [-6.015, 7.088, 6.015], [0.0, 0.0, 6.015], [-10.024, 12.759, 6.015], [0.0, 5.671, 6.015], [2.005, 7.088, 6.015], [-4.004, 9.934, 7.948], [-0.02, 4.146, 7.951], [-4.014, 4.172, 7.98], [-7.991, 15.653, 8.126], [-8.037, 10.018, 8.086], [-6.043, 8.621, 7.911], [-6.01, 14.235, 7.996], [-2.015, 2.762, 8.005], [-2.041, 8.487, 8.019], [-9.97, 14.137, 8.168], [-3.964, 11.435, 9.844], [-0.162, 5.588, 9.874], [-5.961, 7.103, 9.768], [-4.013, 5.641, 9.901], [1.986, 6.783, 9.808], [-8.001, 11.456, 10.142], [-5.963, 12.881, 10.048], [-2.08, 7.139, 10.044], [-7.831, 16.93, 10.372], [-9.96, 12.962, 10.417], [-1.039, 4.332, 11.829], [-3.867, 10.062, 11.856], [1.451, 8.014, 11.768], [-7.32, 14.59, 11.954], [-5.421, 8.137, 11.868], [-4.282, 4.83, 12.299], [-7.69, 10.548, 12.465], [1.96, 4.867, 12.449], [-2.5, 7.761, 12.524], [-5.183, 13.112, 12.563], [0.02, 2.044, 13.013], [-9.594, 13.923, 13.019], [-7.817, 16.683, 13.141], [-5.439, 10.891, 13.365], [-0.224, 8.401, 13.345], [-2.31, 5.494, 13.389], [-7.165, 8.469, 13.401], [-2.206, 10.01, 13.552], [-4.766, 6.727, 13.778], [-9.51, 9.576, 13.787], [-7.374, 12.551, 13.769], [0.162, 4.232, 13.88], [1.904, 6.767, 13.878], [-9.743, 11.889, 14.261], [-3.256, 11.96, 14.372], [-0.467, 6.435, 14.534], [-7.85, 14.751, 14.553], [-5.222, 8.975, 14.662], [-2.396, 3.481, 14.625], [1.491, 3.118, 15.424], [-1.328, 8.876, 15.475], [-6.052, 11.606, 15.525], [-3.296, 5.972, 15.508], [3.43, 5.917, 15.438], [-8.045, 8.818, 15.573], [-1.73, 11.125, 16.041], [-8.451, 11.086, 16.097], [1.008, 5.417, 16.062], [-0.894, 2.539, 16.043], [-6.362, 13.872, 16.114], [-3.713, 8.182, 16.176], [-1.387, 6.872, 16.788], [-3.387, 4.004, 16.811], [-4.097, 12.462, 16.774], [-8.686, 15.306, 16.764], [-6.052, 9.656, 16.88], [-10.702, 12.47, 16.677], [1.089, 7.396, 17.331], [-0.924, 4.556, 17.326], [-5.693, 7.363, 17.395], [-10.286, 10.207, 17.365], [-3.611, 10.222, 17.361], [-8.288, 13.025, 17.384], [1.838, 4.883, 18.32], [-0.114, 2.031, 18.309], [-4.869, 4.896, 18.348], [-5.505, 13.363, 18.388], [-2.833, 7.716, 18.41], [-7.534, 10.542, 18.404], [-7.762, 16.764, 18.93], [-9.752, 13.949, 18.94], [-2.41, 5.429, 18.929], [-7.082, 8.265, 19.019], [-0.39, 8.288, 18.926], [-5.049, 11.104, 19.007], [1.978, 6.859, 19.574], [-0.057, 4.01, 19.572], [-4.75, 6.854, 19.658], [-9.435, 9.678, 19.635], [-2.738, 9.71, 19.631], [-7.394, 12.51, 19.656], [-0.509, 6.299, 20.158], [-2.505, 3.459, 20.202], [-3.156, 11.961, 20.298], [-7.835, 14.782, 20.191], [-5.152, 9.13, 20.256], [-9.881, 11.969, 20.22], [3.411, 5.965, 21.2], [1.356, 3.1, 21.196], [-3.278, 5.966, 21.23], [-8.003, 8.79, 21.254], [-1.248, 8.82, 21.196], [-5.912, 11.631, 21.282], [0.979, 5.392, 21.682], [-1.052, 2.55, 21.756], [-1.666, 11.057, 21.885], [-6.439, 13.907, 21.826], [-3.663, 8.286, 21.861], [-8.387, 11.095, 21.752]]}}], "notes_on_the_results": {"notes": ["the search could add or remove atoms at the chemical potentials given, as if from a reservoir, and the interface energy includes what that gained; had the two crystals been their only source, with pure elements left over, the same cells would give 1.38 J/m², or less if those elements reacted in turn", "the calculated gap is 0.2 to 0.4 eV narrower than the measured one"]}, "run_times": ["structure search with the learned potential PET-MAD, 7 runs (149 to 262 atoms): 601 to 1,510 s each on 16 vCPUs (AMD EPYC, Intel Xeon).", "r²SCAN relaxation in our DFT code, 4 runs (206 to 262 atoms): 218 to 534 s each on 60 vCPUs (AMD EPYC, Intel Xeon).", "r²SCAN single point in our DFT code (262 atoms): 2,380 s on 60 vCPUs (AMD EPYC).", "r²SCAN single point in our DFT code, 3 runs (206 to 249 atoms): 328 to 462 s each on 60 vCPUs (AMD EPYC, Intel Xeon)."]}